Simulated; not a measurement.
{"material": "Nb₆C₅ on BeTe(110)", "family": "metallic compounds on III–V and II–VI semiconductors", "design": {"semiconductor": "BeTe", "face": "(110)", "contact": "Nb6C5"}, "name": "Nb₆C₅ on BeTe(110)", "semiconductor": "BeTe", "semiconductor_face": "(110)", "contact": "Nb6C5", "contact_structure": "relaxed from COD 1536531", "contact_space_group": "C2/m", "spin": "none, so any magnetic order is left out", "terminating_element": null, "segregated_element": null, "method": "Periodic cells of alternating semiconductor and contact, each with two interfaces and its own orientation of the contact, which takes the strain. The learned potential PET-MAD chose each cell's endings and arrangement. Our DFT code then relaxed all but the semiconductor's middle in r²SCAN (PAW, 480 eV). A barrier joins r²SCAN's Fermi level to the bulk's HSE06 band edges through the electrostatic potential in that middle, with spin–orbit coupling in the valence edge. It and the interface energy are means of the cell's two interfaces. The interface energy is against the bulk semiconductor and the strained contact, whose strain energy is the learned potential's, at the chemical potentials given, which are in the middle of any range that is left free, and against the pure element for any added atoms. That with no reservoir has each cell at the potentials that favour it least, of those that the two crystals allow. A relaxation has settled once its forces are under 0.12 eV/Å and the next step promises under 0.03 eV, or once they are under 0.35 eV/Å and two steps have gained under 0.03 eV.", "check_against_measurements": {"summary": "This method failed its comparison with measurements on such contacts. Against 47 published barriers of cleanly laid contacts on III–V crystals, nearly all pure metals and two on an antimony-covered face, it was 0.30 eV off (root mean square), and 0.19 eV too low on average. The difference between two contacts on one crystal was 0.22 eV off, which is worse than the 0.17 eV of predicting none, though the difference between two semiconductors under one metal did beat that. These compounds, the ordered alloys and interface energies are unchecked. So these values are this method's, and aren't known to be a real contact's.", "properties": {}}, "notes": ["every interface is clean and at 0 K; the search lets the outer 3 to 4 Å of each crystal mix, which for a reactive metal can take up most or all of the contact, as that may be only 11 Å thick", "the search is short and can miss the lowest arrangement, and the barriers have no image lowering or band bending", "the k-mesh is shifted to leave out the zone's centre, so states at a band's very edge aren't sampled; a negative barrier means that the Fermi level lies in the band, and its size is rough", "VASP supplied the band edges' small steps from the k-mesh to the true extrema, and the spin–orbit shift", "the comparison with measurements above has no II–VI crystal; in a separate one, electron barriers on ZnS, ZnTe and CdTe were nearly 0.4 eV too low"], "caution": "Some of these results are doubtful; see the notes after them.", "electron_barrier_eV": 1.69, "hole_barrier_eV": 0.72, "hse06_band_gap_eV": 2.41, "interface_energy_J_per_m2": 1.47, "interface_energy_with_no_reservoir_J_per_m2": 1.91, "values_are": "means over the cells", "cells_without_a_result": 0, "barrier_standard_error_eV": 0.08, "barrier_standard_error_is": "from the difference between a cell's two interfaces", "chemical_potentials_against_the_elements_eV": {"Be": -0.47, "Te": -0.47, "Nb": -0.69, "C": -0.83}, "cells": [{"contact_face": "(021)", "contact_strains_percent": [0.3, -2.2], "area_angstrom2": 113.3, "formula": "C50Be65Nb63Te68", "electron_barrier_eV": 1.75, "hole_barrier_eV": 0.66, "interface_energy_J_per_m2": 1.64, "rough_electron_barriers_at_the_semiconductors_upper_and_lower_faces_from_the_field_in_its_middle_eV": [1.96, 1.55], "k_mesh": [4, 2, 1], "largest_force_eV_per_angstrom": 0.057, "relaxation_settled": true, "thickest_mixed_layer_angstrom": 0.2, "contact_atoms": 113, "contact_atoms_over_3.6_angstrom_from_the_semiconductors": 60, "structure_from_the_learned_potential": {"lattice_angstrom": [[4.002, 5.66, 0.0], [-12.007, 11.32, 0.0], [5.609, -4.576, 41.937]], "species": ["Nb", "Nb", "Nb", "C", "C", "C", "Nb", "Nb", "Nb", "C", "C", "C", "Nb", "Nb", "Nb", "C", "C", "C", "Nb", "Nb", "Nb", "C", "C", "C", "Nb", "Nb", "Nb", "C", "C", "C", "Nb", "Nb", "Nb", "Be", "Be", "Be", "Be", "Be", "Te", "Te", "Te", "Te", "Te", "Te", "Te", "Te", "Te", "Te", "Te", "Be", "Be", "Be", "Be", "Be", "Be", "Be", "Be", "Be", "Be", "Te", "Te", "Te", "Te", "Te", "Te", "Te", "Te", "Te", "Te", "Be", "Be", "Be", "Be", "Be", "Te", "Te", "Te", "Te", "Te", "Be", "Be", "Be", "Be", "Be", "Te", "Te", "Te", "Te", "Te", "Be", "Be", "Be", "Be", "Be", "Te", "Te", "Te", "Te", "Te", "Be", "Be", "Be", "Be", "Be", "Te", "Te", "Te", "Te", "Te", "Be", "Be", "Be", "Be", "Be", "Te", "Te", "Te", "Te", "Te", "Be", "Be", "Be", "Be", "Be", "Te", "Te", "Te", "Te", "Te", "Be", "Be", "Be", "Be", "Be", "Te", "Te", "Te", "Te", "Te", "Be", "Be", "Be", "Be", "Be", "Be", "Be", "Be", "Be", "Be", "Te", "Te", "Te", "Te", "Te", "Te", "Te", "Te", "Te", "Te", "Te", "Te", "Be", "Be", "Be", "Nb", "Nb", "Nb", "Be", "Be", "C", "C", "Nb", "Nb", "Nb", "C", "C", "C", "Nb", "Nb", "Nb", "Nb", "Nb", "Nb", "C", "C", "C", "Nb", "Nb", "Nb", "C", "C", "C", "Nb", "Nb", "Nb", "C", "C", "C", "Nb", "Nb", "Nb", "C", "C", "C", "Nb", "Nb", "Nb", "C", "C", "C", "Nb", "Nb", "Nb", "Nb", "Nb", "Nb", "C", "C", "C", "Nb", "Nb", "Nb", "C", "C", "C", "Nb", "Nb", "Nb", "C", "C", "C", "Nb", "Nb", "Nb", "C", "C", "C", "Nb", "Nb", "Nb", "C", "C", "C", "Nb", "Nb", "Nb"], "cartesian_positions_angstrom": [[-4.351, 5.115, -18.175], [-0.357, 1.306, -18.171], [-8.363, 8.861, -18.137], [-7.686, 10.901, -17.906], [-3.662, 7.139, -17.889], [0.324, 3.345, -17.892], [0.893, 5.498, -17.631], [-3.094, 9.29, -17.615], [-7.126, 13.006, -17.512], [-2.31, 11.308, -17.277], [1.687, 7.518, -17.266], [-6.326, 15.017, -17.263], [-9.748, 11.515, -17.106], [-5.74, 7.759, -17.065], [-1.764, 3.979, -16.998], [-0.949, 6.018, -16.703], [-9.001, 13.538, -16.704], [-4.948, 9.79, -16.647], [-8.316, 15.588, -16.433], [-0.27, 8.129, -16.382], [-4.261, 11.872, -16.35], [0.379, 0.734, -16.106], [-7.602, 8.291, -16.075], [-3.61, 4.56, -16.053], [-2.837, 6.677, -16.028], [-6.875, 10.406, -16.028], [1.117, 2.855, -16.025], [1.737, 4.859, -15.65], [-2.224, 8.724, -15.61], [-6.279, 12.478, -15.521], [-1.535, 10.65, -15.425], [2.407, 6.786, -15.42], [-5.562, 14.463, -15.35], [0.056, 5.416, -15.236], [-3.875, 9.254, -15.212], [-10.923, 11.341, -14.77], [-6.981, 7.923, -14.467], [-6.055, 11.731, -14.032], [-0.824, 3.466, -13.979], [-4.636, 7.342, -13.847], [0.169, 7.223, -13.675], [-7.664, 15.221, -13.539], [-3.768, 11.256, -13.443], [-7.658, 9.99, -13.234], [-10.006, 12.827, -10.192], [-6.004, 12.831, -10.169], [2.009, 7.169, -10.138], [-2.009, 7.166, -10.147], [-6.005, 7.176, -10.113], [-8.014, 11.698, -9.571], [0.008, 0.385, -9.539], [0.001, 6.061, -9.518], [-4.011, 11.712, -9.529], [-4.0, 6.054, -9.503], [-10.004, 14.114, -8.079], [-1.994, 2.805, -8.055], [-2.004, 8.463, -8.06], [-6.004, 14.129, -8.062], [-6.008, 8.481, -8.039], [-8.009, 9.9, -8.008], [-8.004, 15.548, -8.005], [0.006, 4.229, -8.002], [-4.003, 9.895, -7.999], [-4.002, 4.224, -7.994], [-6.004, 12.735, -6.004], [-2.001, 7.075, -6.004], [-6.004, 7.075, -6.004], [-10.006, 12.735, -6.004], [2.001, 7.075, -6.004], [-8.005, 11.32, -6.004], [-4.002, 5.66, -6.004], [-4.002, 11.32, -6.004], [-12.007, 11.32, -6.004], [0.0, 5.66, -6.004], [-8.005, 9.905, -4.002], [-4.002, 4.245, -4.002], [-4.002, 9.905, -4.002], [-8.005, 15.566, -4.002], [0.0, 4.245, -4.002], [-6.004, 14.15, -4.002], [-2.001, 8.49, -4.002], [-6.004, 8.49, -4.002], [2.001, 2.83, -4.002], [-2.001, 2.83, -4.002], [-6.004, 12.735, -2.001], [-2.001, 7.075, -2.001], [-6.004, 7.075, -2.001], [-10.006, 12.735, -2.001], [2.001, 7.075, -2.001], [-8.005, 11.32, -2.001], [-4.002, 5.66, -2.001], [-4.002, 11.32, -2.001], [-12.007, 11.32, -2.001], [0.0, 5.66, -2.001], [-8.005, 9.905, 0.0], [-4.002, 4.245, 0.0], [-4.002, 9.905, 0.0], [-8.005, 15.566, 0.0], [0.0, 4.245, 0.0], [-6.004, 14.15, 0.0], [-2.001, 8.49, 0.0], [-6.004, 8.49, 0.0], [2.001, 2.83, 0.0], [-2.001, 2.83, 0.0], [-6.004, 12.735, 2.001], [-2.001, 7.075, 2.001], [-6.004, 7.075, 2.001], [-10.006, 12.735, 2.001], [2.001, 7.075, 2.001], [-8.005, 11.32, 2.001], [-4.002, 5.66, 2.001], [-4.002, 11.32, 2.001], [-12.007, 11.32, 2.001], [0.0, 5.66, 2.001], [-8.005, 9.905, 4.002], [-4.002, 4.245, 4.002], [-4.002, 9.905, 4.002], [-8.005, 15.566, 4.002], [0.0, 4.245, 4.002], [-6.004, 14.15, 4.002], [-2.001, 8.49, 4.002], [-6.004, 8.49, 4.002], [-10.006, 14.15, 4.002], [-2.001, 2.83, 4.002], [-6.004, 12.735, 6.004], [-2.001, 7.075, 6.004], [-6.004, 7.075, 6.004], [-10.006, 12.735, 6.004], [2.001, 7.075, 6.004], [-8.005, 11.32, 6.004], [-4.002, 5.66, 6.004], [-4.002, 11.32, 6.004], [-12.007, 11.32, 6.004], [0.0, 5.66, 6.004], [-3.999, 9.885, 7.995], [-8.001, 9.882, 7.989], [-8.014, 15.557, 7.998], [-4.003, 4.219, 7.998], [-0.01, 4.276, 8.059], [-1.992, 8.457, 8.047], [-6.018, 14.148, 8.03], [-10.046, 14.157, 8.047], [-1.976, 2.805, 8.068], [-6.001, 8.464, 8.059], [-7.998, 11.706, 9.496], [-4.001, 11.71, 9.507], [-0.014, 0.399, 9.531], [-4.02, 6.038, 9.526], [0.007, 5.785, 10.039], [-2.026, 7.16, 10.091], [-6.004, 12.839, 10.099], [-9.987, 12.816, 10.122], [2.009, 7.169, 10.136], [-6.019, 7.171, 10.152], [-0.044, 4.445, 12.262], [-0.497, 7.774, 13.483], [-4.629, 11.521, 13.491], [-7.572, 14.334, 13.526], [-3.79, 5.727, 13.591], [0.362, 1.447, 13.672], [-7.764, 9.485, 13.837], [-1.365, 5.337, 14.09], [-9.422, 13.006, 14.433], [-0.735, 9.572, 15.027], [0.975, 4.156, 15.017], [-6.978, 11.919, 15.071], [-2.991, 8.045, 15.107], [3.364, 5.498, 15.184], [-4.443, 13.155, 15.184], [1.69, 6.053, 15.291], [-2.385, 10.002, 15.336], [-9.856, 10.165, 15.592], [-1.668, 2.406, 15.63], [-5.676, 6.34, 15.672], [-1.011, 4.64, 15.699], [-4.991, 8.477, 15.784], [-9.003, 12.196, 15.862], [-4.341, 10.494, 16.149], [-0.281, 6.698, 16.15], [-8.396, 14.335, 16.293], [-2.943, 5.285, 16.693], [-6.957, 9.067, 16.692], [-10.971, 12.827, 16.747], [-6.329, 11.122, 16.953], [-2.3, 7.329, 16.971], [1.65, 3.527, 17.048], [-5.718, 13.211, 17.428], [-1.734, 9.442, 17.439], [2.249, 5.602, 17.447], [-9.004, 9.626, 17.489], [-0.983, 2.026, 17.569], [-4.956, 5.846, 17.576], [-0.352, 4.123, 17.758], [-8.325, 11.68, 17.807], [-4.327, 7.927, 17.831], [-3.629, 10.012, 18.195], [0.362, 6.202, 18.193], [-7.638, 13.768, 18.228], [1.118, 8.297, 18.548], [-2.876, 12.09, 18.556], [-6.884, 15.851, 18.564], [-2.266, 4.725, 18.721], [-6.262, 8.513, 18.732], [-10.263, 12.271, 18.756], [-1.509, 6.772, 18.979], [-5.513, 10.556, 18.98], [-9.524, 14.314, 19.062], [-0.899, 8.888, 19.394], [-4.908, 12.679, 19.362], [3.105, 5.112, 19.412], [-4.235, 5.259, 19.579], [-8.237, 9.047, 19.567], [-0.247, 1.482, 19.59], [-2.886, 9.555, 20.279], [-6.887, 13.331, 20.289], [1.113, 5.775, 20.285], [-2.192, 11.542, 20.538], [-6.187, 15.316, 20.54], [1.806, 7.769, 20.532], [-5.634, 8.011, 20.852], [-9.633, 11.776, 20.871], [-1.629, 4.229, 20.858], [-4.868, 10.06, 21.09], [-8.856, 13.824, 21.122], [-0.864, 6.274, 21.101], [-4.243, 12.146, 21.318], [-8.229, 15.92, 21.356], [-0.237, 8.363, 21.335], [-7.506, 8.567, 21.678], [0.506, 1.02, 21.697], [-3.497, 4.776, 21.701], [-2.756, 6.847, 22.08], [-6.762, 10.622, 22.099], [1.254, 3.084, 22.092], [-2.138, 8.936, 22.288], [-6.146, 12.727, 22.261], [1.858, 5.185, 22.268], [-5.369, 5.31, 22.575], [-9.365, 9.112, 22.581], [-1.365, 1.565, 22.574], [-4.803, 7.438, 22.864], [-8.79, 11.227, 22.894], [-0.784, 3.684, 22.886], [-4.105, 9.448, 23.072], [-8.094, 13.233, 23.109], [-0.095, 5.692, 23.102]]}, "structure_relaxed_in_r2scan": {"lattice_angstrom": [[4.002, 5.66, 0.0], [-12.007, 11.32, 0.0], [5.597, -4.589, 41.952]], "species": ["Nb", "Nb", "Nb", "C", "C", "C", "Nb", "Nb", "Nb", "C", "C", "C", "Nb", "Nb", "Nb", "C", "C", "C", "Nb", "Nb", "Nb", "C", "C", "C", "Nb", "Nb", "Nb", "C", "C", "C", "Nb", "Nb", "Nb", "Be", "Be", "Be", "Be", "Be", "Te", "Te", "Te", "Te", "Te", "Te", "Te", "Te", "Te", "Te", "Te", "Be", "Be", "Be", "Be", "Be", "Be", "Be", "Be", "Be", "Be", "Te", "Te", "Te", "Te", "Te", "Te", "Te", "Te", "Te", "Te", "Be", "Be", "Be", "Be", "Be", "Te", "Te", "Te", "Te", "Te", "Be", "Be", "Be", "Be", "Be", "Te", "Te", "Te", "Te", "Te", "Be", "Be", "Be", "Be", "Be", "Te", "Te", "Te", "Te", "Te", "Be", "Be", "Be", "Be", "Be", "Te", "Te", "Te", "Te", "Te", "Be", "Be", "Be", "Be", "Be", "Te", "Te", "Te", "Te", "Te", "Be", "Be", "Be", "Be", "Be", "Te", "Te", "Te", "Te", "Te", "Be", "Be", "Be", "Be", "Be", "Te", "Te", "Te", "Te", "Te", "Be", "Be", "Be", "Be", "Be", "Be", "Be", "Be", "Be", "Be", "Te", "Te", "Te", "Te", "Te", "Te", "Te", "Te", "Te", "Te", "Te", "Te", "Be", "Be", "Be", "Nb", "Nb", "Nb", "Be", "Be", "C", "C", "Nb", "Nb", "Nb", "C", "C", "C", "Nb", "Nb", "Nb", "Nb", "Nb", "Nb", "C", "C", "C", "Nb", "Nb", "Nb", "C", "C", "C", "Nb", "Nb", "Nb", "C", "C", "C", "Nb", "Nb", "Nb", "C", "C", "C", "Nb", "Nb", "Nb", "C", "C", "C", "Nb", "Nb", "Nb", "Nb", "Nb", "Nb", "C", "C", "C", "Nb", "Nb", "Nb", "C", "C", "C", "Nb", "Nb", "Nb", "C", "C", "C", "Nb", "Nb", "Nb", "C", "C", "C", "Nb", "Nb", "Nb", "C", "C", "C", "Nb", "Nb", "Nb"], "cartesian_positions_angstrom": [[-4.347, 5.123, -18.178], [-0.337, 1.318, -18.158], [-8.358, 8.888, -18.122], [-7.683, 10.905, -17.912], [-3.666, 7.139, -17.905], [0.325, 3.345, -17.893], [0.877, 5.507, -17.63], [-3.101, 9.288, -17.616], [-7.152, 13.018, -17.515], [-2.319, 11.307, -17.3], [1.683, 7.517, -17.274], [-6.333, 15.03, -17.292], [-9.747, 11.52, -17.11], [-5.724, 7.748, -17.065], [-1.771, 3.979, -17.037], [-0.957, 6.017, -16.698], [-9.001, 13.571, -16.724], [-4.961, 9.801, -16.664], [-8.319, 15.632, -16.467], [-0.285, 8.13, -16.392], [-4.244, 11.865, -16.354], [0.381, 0.748, -16.116], [-7.614, 8.279, -16.078], [-3.628, 4.547, -16.106], [-2.846, 6.674, -16.028], [-6.888, 10.395, -16.026], [1.152, 2.869, -16.018], [1.74, 4.894, -15.692], [-2.232, 8.733, -15.647], [-6.29, 12.473, -15.56], [-1.525, 10.65, -15.435], [2.425, 6.81, -15.424], [-5.593, 14.443, -15.374], [0.077, 5.41, -15.196], [-3.883, 9.238, -15.189], [-10.86, 11.334, -14.78], [-6.979, 7.875, -14.452], [-6.097, 11.76, -14.038], [-0.718, 3.444, -13.916], [-4.625, 7.296, -13.817], [0.166, 7.298, -13.694], [-7.71, 15.216, -13.588], [-3.803, 11.234, -13.449], [-7.661, 9.962, -13.248], [-10.007, 12.816, -10.162], [-6.001, 12.818, -10.145], [2.008, 7.152, -10.131], [-2.009, 7.155, -10.139], [-6.006, 7.16, -10.094], [-8.01, 11.677, -9.566], [0.008, 0.36, -9.544], [-0.0, 6.03, -9.534], [-4.007, 11.686, -9.522], [-4.001, 6.031, -9.508], [-10.004, 14.114, -8.062], [-1.995, 2.798, -8.047], [-2.003, 8.457, -8.048], [-6.004, 14.126, -8.049], [-6.008, 8.474, -8.027], [-8.008, 9.888, -8.001], [-8.004, 15.538, -7.999], [0.004, 4.22, -7.999], [-4.003, 9.88, -7.99], [-4.001, 4.212, -7.992], [-6.004, 12.735, -6.004], [-2.001, 7.075, -6.004], [-6.004, 7.075, -6.004], [-10.006, 12.735, -6.004], [2.001, 7.075, -6.004], [-8.005, 11.32, -6.004], [-4.002, 5.66, -6.004], [-4.002, 11.32, -6.004], [-12.007, 11.32, -6.004], [0.0, 5.66, -6.004], [-8.005, 9.905, -4.002], [-4.002, 4.245, -4.002], [-4.002, 9.905, -4.002], [-8.005, 15.566, -4.002], [0.0, 4.245, -4.002], [-6.004, 14.15, -4.002], [-2.001, 8.49, -4.002], [-6.004, 8.49, -4.002], [2.001, 2.83, -4.002], [-2.001, 2.83, -4.002], [-6.004, 12.735, -2.001], [-2.001, 7.075, -2.001], [-6.004, 7.075, -2.001], [-10.006, 12.735, -2.001], [2.001, 7.075, -2.001], [-8.005, 11.32, -2.001], [-4.002, 5.66, -2.001], [-4.002, 11.32, -2.001], [-12.007, 11.32, -2.001], [0.0, 5.66, -2.001], [-8.005, 9.905, 0.0], [-4.002, 4.245, 0.0], [-4.002, 9.905, 0.0], [-8.005, 15.566, 0.0], [0.0, 4.245, 0.0], [-6.004, 14.15, 0.0], [-2.001, 8.49, 0.0], [-6.004, 8.49, 0.0], [2.001, 2.83, 0.0], [-2.001, 2.83, 0.0], [-6.004, 12.735, 2.001], [-2.001, 7.075, 2.001], [-6.004, 7.075, 2.001], [-10.006, 12.735, 2.001], [2.001, 7.075, 2.001], [-8.005, 11.32, 2.001], [-4.002, 5.66, 2.001], [-4.002, 11.32, 2.001], [-12.007, 11.32, 2.001], [0.0, 5.66, 2.001], [-8.005, 9.905, 4.002], [-4.002, 4.245, 4.002], [-4.002, 9.905, 4.002], [-8.005, 15.566, 4.002], [0.0, 4.245, 4.002], [-6.004, 14.15, 4.002], [-2.001, 8.49, 4.002], [-6.004, 8.49, 4.002], [-10.006, 14.15, 4.002], [-2.001, 2.83, 4.002], [-6.004, 12.735, 6.004], [-2.001, 7.075, 6.004], [-6.004, 7.075, 6.004], [-10.006, 12.735, 6.004], [2.001, 7.075, 6.004], [-8.005, 11.32, 6.004], [-4.002, 5.66, 6.004], [-4.002, 11.32, 6.004], [-12.007, 11.32, 6.004], [0.0, 5.66, 6.004], [-4.002, 9.881, 7.989], [-8.003, 9.876, 7.982], [-8.016, 15.552, 7.991], [-3.999, 4.21, 7.986], [-0.0, 4.27, 8.052], [-1.994, 8.462, 8.03], [-6.02, 14.147, 8.02], [-10.04, 14.153, 8.036], [-1.967, 2.806, 8.056], [-6.002, 8.462, 8.049], [-8.005, 11.694, 9.494], [-4.005, 11.692, 9.518], [-0.017, 0.39, 9.525], [-4.019, 6.018, 9.518], [0.013, 5.795, 10.0], [-2.03, 7.154, 10.069], [-6.011, 12.832, 10.087], [-9.993, 12.81, 10.109], [2.006, 7.176, 10.115], [-6.015, 7.157, 10.138], [-0.032, 4.496, 12.264], [-0.609, 7.74, 13.436], [-4.661, 11.49, 13.451], [-7.605, 14.358, 13.53], [-3.765, 5.657, 13.608], [0.36, 1.467, 13.647], [-7.707, 9.466, 13.853], [-1.35, 5.354, 14.131], [-9.413, 12.985, 14.401], [-0.762, 9.521, 15.012], [1.015, 4.182, 15.006], [-6.957, 11.912, 15.076], [-3.019, 8.037, 15.109], [3.396, 5.493, 15.189], [-4.37, 13.109, 15.169], [1.711, 6.081, 15.316], [-2.403, 9.994, 15.368], [-9.816, 10.122, 15.58], [-1.557, 2.375, 15.645], [-5.628, 6.305, 15.673], [-0.954, 4.659, 15.747], [-4.979, 8.467, 15.844], [-9.0, 12.194, 15.87], [-4.339, 10.503, 16.147], [-0.259, 6.756, 16.143], [-8.396, 14.346, 16.291], [-2.927, 5.293, 16.71], [-6.949, 9.085, 16.724], [-10.967, 12.845, 16.782], [-6.335, 11.132, 16.98], [-2.308, 7.344, 16.975], [1.662, 3.541, 17.066], [-5.724, 13.222, 17.429], [-1.749, 9.458, 17.43], [2.243, 5.632, 17.456], [-9.005, 9.627, 17.508], [-0.978, 2.042, 17.611], [-4.961, 5.846, 17.595], [-0.352, 4.134, 17.765], [-8.342, 11.688, 17.792], [-4.344, 7.918, 17.842], [-3.636, 10.007, 18.204], [0.361, 6.215, 18.195], [-7.638, 13.766, 18.234], [1.113, 8.314, 18.6], [-2.896, 12.108, 18.585], [-6.891, 15.854, 18.579], [-2.266, 4.734, 18.73], [-6.262, 8.52, 18.744], [-10.278, 12.28, 18.768], [-1.512, 6.769, 18.977], [-5.512, 10.555, 18.98], [-9.514, 14.308, 19.07], [-0.911, 8.888, 19.383], [-4.924, 12.677, 19.362], [3.085, 5.112, 19.418], [-4.24, 5.245, 19.568], [-8.241, 9.045, 19.568], [-0.251, 1.469, 19.604], [-2.877, 9.561, 20.293], [-6.876, 13.33, 20.297], [1.113, 5.783, 20.3], [-2.196, 11.548, 20.531], [-6.193, 15.32, 20.539], [1.804, 7.772, 20.551], [-5.649, 8.009, 20.868], [-9.642, 11.775, 20.89], [-1.652, 4.23, 20.889], [-4.871, 10.058, 21.092], [-8.858, 13.816, 21.124], [-0.873, 6.271, 21.105], [-4.252, 12.135, 21.305], [-8.241, 15.903, 21.344], [-0.256, 8.349, 21.318], [-7.51, 8.555, 21.682], [0.498, 1.012, 21.7], [-3.508, 4.765, 21.715], [-2.748, 6.853, 22.099], [-6.749, 10.628, 22.101], [1.257, 3.085, 22.114], [-2.132, 8.932, 22.29], [-6.141, 12.718, 22.265], [1.858, 5.177, 22.281], [-5.362, 5.31, 22.56], [-9.358, 9.097, 22.564], [-1.368, 1.56, 22.561], [-4.796, 7.435, 22.857], [-8.787, 11.216, 22.882], [-0.784, 3.671, 22.895], [-4.117, 9.436, 23.059], [-8.117, 13.216, 23.097], [-0.112, 5.674, 23.105]]}}, {"contact_face": "(001)", "contact_strains_percent": [5.3, 3.2], "area_angstrom2": 113.3, "formula": "C52Be68Nb72Te76", "electron_barrier_eV": 1.85, "hole_barrier_eV": 0.56, "interface_energy_J_per_m2": 1.27, "rough_electron_barriers_at_the_semiconductors_upper_and_lower_faces_from_the_field_in_its_middle_eV": [1.65, 2.05], "k_mesh": [6, 2, 1], "largest_force_eV_per_angstrom": 0.078, "relaxation_settled": true, "thickest_mixed_layer_angstrom": 0.0, "contact_atoms": 124, "contact_atoms_over_3.6_angstrom_from_the_semiconductors": 93, "structure_from_the_learned_potential": {"lattice_angstrom": [[0.0, 5.66, 0.0], [-20.012, 0.0, 0.0], [-0.166, -0.114, 45.188]], "species": ["Nb", "Nb", "Nb", "Nb", "Nb", "Nb", "Nb", "Nb", "Nb", "Nb", "Nb", "Nb", "C", "C", "C", "C", "C", "C", "C", "C", "C", "C", "C", "C", "Nb", "Nb", "Nb", "Nb", "Nb", "Nb", "Nb", "Nb", "Nb", "Nb", "Nb", "Nb", "Be", "Te", "Te", "Te", "Te", "Te", "Te", "Te", "Te", "Te", "Te", "Be", "Be", "Be", "Be", "Be", "Te", "Te", "Te", "Be", "Te", "Be", "Be", "Te", "Be", "Be", "Be", "Be", "Be", "Be", "Be", "Te", "Te", "Te", "Te", "Te", "Te", "Te", "Te", "Te", "Te", "Be", "Be", "Be", "Be", "Be", "Te", "Te", "Te", "Te", "Te", "Be", "Be", "Be", "Be", "Be", "Te", "Te", "Te", "Te", "Te", "Be", "Be", "Be", "Be", "Be", "Te", "Te", "Te", "Te", "Te", "Be", "Be", "Be", "Be", "Be", "Te", "Te", "Te", "Te", "Te", "Be", "Be", "Be", "Be", "Be", "Te", "Te", "Te", "Te", "Te", "Be", "Be", "Be", "Be", "Be", "Te", "Te", "Te", "Te", "Te", "Be", "Be", "Be", "Be", "Be", "Te", "Te", "Te", "Te", "Te", "Be", "Be", "Be", "Be", "Be", "Be", "Be", "Be", "Te", "Te", "Be", "Be", "Te", "Te", "Te", "Be", "Be", "Te", "Be", "Be", "Be", "Te", "Te", "Te", "Te", "Te", "Te", "Te", "Be", "Be", "Te", "Te", "Te", "Nb", "Nb", "Nb", "Nb", "Nb", "Nb", "Nb", "Nb", "Nb", "Nb", "Nb", "Nb", "C", "C", "C", "C", "C", "C", "C", "C", "C", "C", "C", "C", "Nb", "Nb", "Nb", "Nb", "Nb", "Nb", "Nb", "Nb", "Nb", "Nb", "Nb", "Nb", "C", "C", "C", "C", "C", "C", "C", "C", "Nb", "Nb", "Nb", "Nb", "Nb", "Nb", "Nb", "Nb", "Nb", "Nb", "Nb", "Nb", "C", "C", "C", "C", "C", "C", "C", "C", "C", "C", "C", "C", "Nb", "Nb", "Nb", "Nb", "Nb", "Nb", "Nb", "Nb", "Nb", "Nb", "Nb", "Nb", "C", "C", "C", "C", "C", "C", "C", "C"], "cartesian_positions_angstrom": [[-2.938, 4.997, -18.624], [-1.117, 1.974, -18.63], [-11.14, 2.031, -18.607], [-6.158, 4.874, -18.6], [-16.142, 4.78, -18.629], [-12.915, 5.0, -18.609], [-9.69, 4.876, -18.589], [-4.695, 2.031, -18.588], [-14.721, 1.982, -18.611], [-7.925, 2.222, -18.575], [-17.924, 2.154, -18.575], [-19.701, 4.791, -18.552], [-9.57, 1.147, -17.385], [-2.94, 1.126, -17.394], [-6.275, 1.143, -17.377], [-14.571, 3.898, -17.4], [-12.904, 1.119, -17.386], [-4.602, 3.973, -17.36], [-1.257, 3.9, -17.37], [-16.261, 1.107, -17.374], [-11.254, 3.957, -17.344], [-19.597, 1.064, -17.327], [-7.921, 4.027, -17.301], [-17.939, 3.886, -17.322], [-2.897, 3.006, -16.392], [-12.947, 2.972, -16.384], [-17.835, 0.132, -16.355], [-14.62, 0.144, -16.321], [-1.336, 0.167, -16.303], [-9.584, 3.012, -16.273], [-6.252, 3.01, -16.272], [-11.21, 0.202, -16.27], [-4.627, 0.202, -16.252], [-7.923, 0.293, -16.238], [-19.642, 2.855, -16.175], [-16.23, 3.015, -16.156], [-16.191, 5.405, -14.221], [-1.655, 1.889, -14.164], [-14.277, 1.834, -14.143], [-17.924, 1.83, -14.093], [-6.038, 1.308, -14.078], [-9.89, 1.331, -14.074], [-11.999, 4.277, -12.14], [-3.986, 4.274, -12.115], [-7.99, 4.216, -12.075], [-19.99, 4.442, -12.061], [-16.032, 4.392, -11.982], [-9.995, 2.905, -11.866], [-13.996, 2.999, -11.85], [-5.978, 2.912, -11.848], [-18.077, 3.047, -11.806], [-1.94, 3.045, -11.811], [-13.989, 1.432, -10.009], [-2.002, 1.42, -10.006], [-10.002, 1.364, -10.005], [-11.994, 5.609, -10.08], [-5.997, 1.36, -9.999], [-3.997, 5.612, -10.071], [-7.998, 5.589, -10.061], [-18.02, 1.478, -9.969], [0.0, 5.692, -9.998], [-16.017, 5.768, -9.963], [-10.001, 2.812, -8.018], [-5.999, 2.812, -8.018], [-2.009, 2.831, -8.006], [-13.993, 2.843, -7.999], [-18.017, 2.872, -7.972], [-12.001, 4.246, -8.017], [-16.001, 4.269, -8.009], [-4.002, 4.241, -8.011], [-8.001, 4.228, -8.007], [-0.005, 4.263, -7.996], [-14.008, 1.415, -6.004], [-10.006, 1.415, -6.004], [-6.004, 1.415, -6.004], [-2.001, 1.415, -6.004], [-18.011, 1.415, -6.004], [-12.007, 0.0, -6.004], [-8.005, 0.0, -6.004], [-4.002, 0.0, -6.004], [0.0, 0.0, -6.004], [-16.009, 0.0, -6.004], [-12.007, 4.245, -4.002], [-8.005, 4.245, -4.002], [-4.002, 4.245, -4.002], [-20.012, 4.245, -4.002], [-16.009, 4.245, -4.002], [-10.006, 2.83, -4.002], [-6.004, 2.83, -4.002], [-2.001, 2.83, -4.002], [-18.011, 2.83, -4.002], [-14.008, 2.83, -4.002], [-10.006, 1.415, -2.001], [-6.004, 1.415, -2.001], [-2.001, 1.415, -2.001], [-18.011, 1.415, -2.001], [-14.008, 1.415, -2.001], [-8.005, 0.0, -2.001], [-4.002, 0.0, -2.001], [0.0, 0.0, -2.001], [-16.009, 0.0, -2.001], [-12.007, 0.0, -2.001], [-8.005, 4.245, 0.0], [-4.002, 4.245, 0.0], [-20.012, 4.245, 0.0], [-16.009, 4.245, 0.0], [-12.007, 4.245, 0.0], [-6.004, 2.83, 0.0], [-2.001, 2.83, 0.0], [-18.011, 2.83, 0.0], [-14.008, 2.83, 0.0], [-10.006, 2.83, 0.0], [-6.004, 1.415, 2.001], [-2.001, 1.415, 2.001], [-18.011, 1.415, 2.001], [-14.008, 1.415, 2.001], [-10.006, 1.415, 2.001], [-4.002, 0.0, 2.001], [0.0, 0.0, 2.001], [-16.009, 0.0, 2.001], [-12.007, 0.0, 2.001], [-8.005, 0.0, 2.001], [-4.002, 4.245, 4.002], [-20.012, 4.245, 4.002], [-16.009, 4.245, 4.002], [-12.007, 4.245, 4.002], [-8.005, 4.245, 4.002], [-2.001, 2.83, 4.002], [-18.011, 2.83, 4.002], [-14.008, 2.83, 4.002], [-10.006, 2.83, 4.002], [-6.004, 2.83, 4.002], [-2.001, 1.415, 6.004], [-18.011, 1.415, 6.004], [-14.008, 1.415, 6.004], [-10.006, 1.415, 6.004], [-6.004, 1.415, 6.004], [0.0, 0.0, 6.004], [-16.009, 0.0, 6.004], [-12.007, 0.0, 6.004], [-8.005, 0.0, 6.004], [-4.002, 0.0, 6.004], [-8.006, 4.215, 7.956], [-3.976, 4.227, 7.988], [-12.04, 4.232, 7.998], [-20.011, 4.276, 8.045], [-16.02, 4.278, 8.049], [-5.989, 2.813, 7.987], [-10.028, 2.815, 7.988], [-18.017, 2.861, 7.998], [-1.981, 2.827, 8.011], [-14.037, 2.828, 8.019], [-8.003, 5.602, 9.962], [-3.924, 5.619, 9.994], [-12.097, 5.63, 10.009], [-5.953, 1.314, 9.946], [-10.056, 1.316, 9.953], [-19.998, 5.715, 10.054], [-16.053, 5.724, 10.055], [-18.026, 1.462, 10.031], [-1.972, 1.452, 10.063], [-14.057, 1.455, 10.081], [-10.112, 3.079, 11.509], [-5.877, 3.052, 11.53], [-7.986, 4.06, 11.821], [-2.011, 3.016, 11.932], [-14.038, 3.025, 11.954], [-18.032, 2.924, 11.942], [-3.975, 4.385, 12.069], [-12.039, 4.372, 12.076], [-19.981, 4.342, 12.118], [-16.088, 4.358, 12.12], [-18.087, 1.622, 14.289], [-1.63, 1.868, 14.42], [-14.53, 1.968, 14.446], [-19.298, 4.968, 14.463], [-16.857, 4.931, 14.46], [-5.134, 2.092, 14.58], [-11.058, 1.976, 14.59], [-8.162, 5.734, 14.646], [-18.1, 3.846, 16.465], [-16.358, 0.959, 16.481], [-3.217, 1.087, 16.552], [-1.364, 3.803, 16.526], [-12.982, 1.075, 16.568], [-19.823, 0.968, 16.57], [-11.348, 3.793, 16.678], [-8.102, 3.905, 16.716], [-6.482, 0.978, 16.708], [-14.821, 3.806, 16.646], [-4.848, 3.794, 16.783], [-9.735, 0.99, 16.827], [-1.456, 5.718, 17.633], [-19.775, 2.874, 17.629], [-18.112, 5.705, 17.628], [-16.429, 2.876, 17.644], [-13.087, 2.902, 17.689], [-14.733, 5.704, 17.663], [-3.121, 2.908, 17.685], [-4.791, 5.713, 17.772], [-11.412, 5.715, 17.78], [-6.454, 2.886, 17.818], [-9.749, 2.894, 17.818], [-8.109, 5.683, 17.913], [-17.988, 1.982, 18.841], [-2.96, 4.837, 18.897], [-13.006, 4.826, 18.92], [-19.76, 4.64, 18.887], [-1.551, 1.997, 18.907], [-14.764, 1.801, 18.907], [-16.576, 4.837, 18.9], [-7.993, 1.986, 19.052], [-4.761, 1.816, 19.023], [-11.563, 2.005, 19.032], [-9.778, 4.655, 19.06], [-6.534, 4.818, 19.079], [-16.45, 0.988, 20.191], [-11.47, 3.827, 20.292], [-6.422, 1.001, 20.32], [-1.42, 3.822, 20.206], [-13.136, 1.004, 20.247], [-8.109, 3.837, 20.335], [-3.084, 0.999, 20.24], [-18.118, 3.821, 20.185], [-14.782, 0.198, 21.504], [-9.772, 3.028, 21.579], [-4.746, 0.2, 21.56], [-19.768, 3.027, 21.489], [-16.59, 2.802, 21.48], [-11.582, 5.65, 21.541], [-6.549, 2.825, 21.582], [-1.554, 5.636, 21.502], [-12.988, 2.822, 21.637], [-7.974, 5.661, 21.688], [-2.949, 2.818, 21.611], [-17.978, 5.637, 21.582], [-14.784, 1.935, 22.749], [-9.771, 4.789, 22.802], [-4.731, 1.953, 22.791], [-19.755, 4.761, 22.745], [-11.446, 1.946, 22.795], [-6.411, 4.785, 22.813], [-1.407, 1.932, 22.751], [-16.444, 4.753, 22.74], [-13.121, 4.766, 22.775], [-8.098, 1.948, 22.82], [-3.073, 4.763, 22.769], [-18.106, 1.922, 22.738], [-14.899, 3.882, 23.896], [-9.891, 1.074, 23.941], [-4.86, 3.899, 23.938], [-19.881, 1.047, 23.899], [-11.304, 3.905, 24.031], [-6.276, 1.081, 24.041], [-1.27, 3.891, 24.006], [-16.307, 1.049, 23.989], [-13.11, 0.849, 24.015], [-8.089, 3.702, 24.049], [-3.068, 0.853, 24.012], [-18.1, 3.655, 23.998], [-14.767, 5.685, 25.278], [-9.75, 2.905, 25.306], [-4.737, 5.728, 25.298], [-19.741, 2.852, 25.293], [-11.428, 5.737, 25.297], [-6.416, 2.916, 25.309], [-1.393, 5.693, 25.287], [-16.44, 2.856, 25.283]]}, "structure_relaxed_in_r2scan": {"lattice_angstrom": [[0.0, 5.66, 0.0], [-20.012, 0.0, 0.0], [-0.15, -0.124, 45.177]], "species": ["Nb", "Nb", "Nb", "Nb", "Nb", "Nb", "Nb", "Nb", "Nb", "Nb", "Nb", "Nb", "C", "C", "C", "C", "C", "C", "C", "C", "C", "C", "C", "C", "Nb", "Nb", "Nb", "Nb", "Nb", "Nb", "Nb", "Nb", "Nb", "Nb", "Nb", "Nb", "Be", "Te", "Te", "Te", "Te", "Te", "Te", "Te", "Te", "Te", "Te", "Be", "Be", "Be", "Be", "Be", "Te", "Te", "Te", "Be", "Te", "Be", "Be", "Te", "Be", "Be", "Be", "Be", "Be", "Be", "Be", "Te", "Te", "Te", "Te", "Te", "Te", "Te", "Te", "Te", "Te", "Be", "Be", "Be", "Be", "Be", "Te", "Te", "Te", "Te", "Te", "Be", "Be", "Be", "Be", "Be", "Te", "Te", "Te", "Te", "Te", "Be", "Be", "Be", "Be", "Be", "Te", "Te", "Te", "Te", "Te", "Be", "Be", "Be", "Be", "Be", "Te", "Te", "Te", "Te", "Te", "Be", "Be", "Be", "Be", "Be", "Te", "Te", "Te", "Te", "Te", "Be", "Be", "Be", "Be", "Be", "Te", "Te", "Te", "Te", "Te", "Be", "Be", "Be", "Be", "Be", "Te", "Te", "Te", "Te", "Te", "Be", "Be", "Be", "Be", "Be", "Be", "Be", "Be", "Te", "Te", "Be", "Be", "Te", "Te", "Te", "Be", "Be", "Te", "Be", "Be", "Be", "Te", "Te", "Te", "Te", "Te", "Te", "Te", "Be", "Be", "Te", "Te", "Te", "Nb", "Nb", "Nb", "Nb", "Nb", "Nb", "Nb", "Nb", "Nb", "Nb", "Nb", "Nb", "C", "C", "C", "C", "C", "C", "C", "C", "C", "C", "C", "C", "Nb", "Nb", "Nb", "Nb", "Nb", "Nb", "Nb", "Nb", "Nb", "Nb", "Nb", "Nb", "C", "C", "C", "C", "C", "C", "C", "C", "Nb", "Nb", "Nb", "Nb", "Nb", "Nb", "Nb", "Nb", "Nb", "Nb", "Nb", "Nb", "C", "C", "C", "C", "C", "C", "C", "C", "C", "C", "C", "C", "Nb", "Nb", "Nb", "Nb", "Nb", "Nb", "Nb", "Nb", "Nb", "Nb", "Nb", "Nb", "C", "C", "C", "C", "C", "C", "C", "C"], "cartesian_positions_angstrom": [[-2.933, 5.014, -18.637], [-1.096, 1.961, -18.656], [-11.156, 2.028, -18.636], [-6.146, 4.848, -18.599], [-16.148, 4.769, -18.627], [-12.94, 5.028, -18.636], [-9.71, 4.87, -18.562], [-4.689, 2.025, -18.591], [-14.759, 1.978, -18.617], [-7.929, 2.261, -18.577], [-17.943, 2.164, -18.595], [-19.719, 4.794, -18.569], [-9.601, 1.179, -17.377], [-2.906, 1.124, -17.394], [-6.251, 1.182, -17.365], [-14.593, 3.907, -17.407], [-12.922, 1.149, -17.417], [-4.606, 3.951, -17.325], [-1.26, 3.884, -17.396], [-16.282, 1.085, -17.364], [-11.272, 3.96, -17.3], [-19.616, 1.088, -17.343], [-7.925, 4.016, -17.274], [-17.94, 3.916, -17.373], [-2.89, 3.037, -16.406], [-12.978, 3.013, -16.402], [-17.9, 0.143, -16.356], [-14.601, 0.147, -16.303], [-1.312, 0.136, -16.272], [-9.609, 3.02, -16.232], [-6.258, 3.035, -16.211], [-11.296, 0.222, -16.238], [-4.55, 0.179, -16.215], [-7.909, 0.276, -16.269], [-19.61, 2.883, -16.167], [-16.27, 2.983, -16.132], [-16.224, 5.267, -14.275], [-1.628, 1.967, -14.178], [-14.255, 1.896, -14.156], [-17.95, 1.884, -14.092], [-6.119, 1.176, -14.121], [-9.771, 1.192, -14.12], [-11.99, 4.284, -12.132], [-3.983, 4.277, -12.105], [-7.985, 4.214, -12.051], [-19.995, 4.448, -12.023], [-16.038, 4.389, -11.986], [-9.998, 2.948, -11.794], [-14.001, 3.004, -11.863], [-5.966, 2.964, -11.758], [-18.077, 3.051, -11.792], [-1.936, 3.047, -11.806], [-13.992, 1.439, -10.017], [-2.001, 1.425, -10.007], [-10.002, 1.357, -9.999], [-12.002, 5.614, -10.069], [-5.991, 1.354, -9.988], [-3.984, 5.616, -10.055], [-7.995, 5.593, -10.036], [-18.021, 1.479, -9.964], [0.001, 5.697, -9.972], [-16.02, 5.769, -9.964], [-10.004, 2.816, -8.012], [-5.996, 2.817, -8.008], [-2.008, 2.834, -8.002], [-13.995, 2.845, -8.0], [-18.014, 2.875, -7.97], [-12.001, 4.248, -8.017], [-16.001, 4.27, -8.012], [-4.0, 4.243, -8.008], [-8.002, 4.225, -7.998], [-0.007, 4.263, -7.987], [-14.008, 1.415, -6.004], [-10.006, 1.415, -6.004], [-6.004, 1.415, -6.004], [-2.001, 1.415, -6.004], [-18.011, 1.415, -6.004], [-12.007, 0.0, -6.004], [-8.005, 0.0, -6.004], [-4.002, 0.0, -6.004], [0.0, 0.0, -6.004], [-16.009, 0.0, -6.004], [-12.007, 4.245, -4.002], [-8.005, 4.245, -4.002], [-4.002, 4.245, -4.002], [-20.012, 4.245, -4.002], [-16.009, 4.245, -4.002], [-10.006, 2.83, -4.002], [-6.004, 2.83, -4.002], [-2.001, 2.83, -4.002], [-18.011, 2.83, -4.002], [-14.008, 2.83, -4.002], [-10.006, 1.415, -2.001], [-6.004, 1.415, -2.001], [-2.001, 1.415, -2.001], [-18.011, 1.415, -2.001], [-14.008, 1.415, -2.001], [-8.005, 0.0, -2.001], [-4.002, 0.0, -2.001], [0.0, 0.0, -2.001], [-16.009, 0.0, -2.001], [-12.007, 0.0, -2.001], [-8.005, 4.245, 0.0], [-4.002, 4.245, 0.0], [-20.012, 4.245, 0.0], [-16.009, 4.245, 0.0], [-12.007, 4.245, 0.0], [-6.004, 2.83, 0.0], [-2.001, 2.83, 0.0], [-18.011, 2.83, 0.0], [-14.008, 2.83, 0.0], [-10.006, 2.83, 0.0], [-6.004, 1.415, 2.001], [-2.001, 1.415, 2.001], [-18.011, 1.415, 2.001], [-14.008, 1.415, 2.001], [-10.006, 1.415, 2.001], [-4.002, 0.0, 2.001], [0.0, 0.0, 2.001], [-16.009, 0.0, 2.001], [-12.007, 0.0, 2.001], [-8.005, 0.0, 2.001], [-4.002, 4.245, 4.002], [-20.012, 4.245, 4.002], [-16.009, 4.245, 4.002], [-12.007, 4.245, 4.002], [-8.005, 4.245, 4.002], [-2.001, 2.83, 4.002], [-18.011, 2.83, 4.002], [-14.008, 2.83, 4.002], [-10.006, 2.83, 4.002], [-6.004, 2.83, 4.002], [-2.001, 1.415, 6.004], [-18.011, 1.415, 6.004], [-14.008, 1.415, 6.004], [-10.006, 1.415, 6.004], [-6.004, 1.415, 6.004], [0.0, 0.0, 6.004], [-16.009, 0.0, 6.004], [-12.007, 0.0, 6.004], [-8.005, 0.0, 6.004], [-4.002, 0.0, 6.004], [-8.004, 4.22, 7.964], [-3.976, 4.23, 7.986], [-12.04, 4.234, 8.001], [-20.01, 4.27, 8.04], [-16.018, 4.271, 8.046], [-5.986, 2.817, 7.993], [-10.025, 2.82, 7.99], [-18.016, 2.858, 7.999], [-1.981, 2.828, 8.01], [-14.034, 2.827, 8.022], [-7.992, 5.612, 9.962], [-3.923, 5.618, 9.986], [-12.093, 5.625, 10.016], [-5.947, 1.322, 9.958], [-10.054, 1.317, 9.956], [-20.003, 5.707, 10.048], [-16.047, 5.713, 10.053], [-18.025, 1.45, 10.024], [-1.973, 1.452, 10.055], [-14.055, 1.455, 10.084], [-10.113, 3.065, 11.535], [-5.852, 3.016, 11.613], [-7.978, 4.053, 11.812], [-2.006, 2.979, 11.971], [-14.048, 3.007, 11.99], [-18.033, 2.911, 11.937], [-3.956, 4.389, 12.055], [-12.042, 4.363, 12.08], [-19.977, 4.333, 12.119], [-16.101, 4.354, 12.132], [-18.098, 1.709, 14.3], [-1.669, 1.867, 14.372], [-14.505, 1.998, 14.438], [-19.337, 4.904, 14.475], [-16.869, 4.93, 14.472], [-5.163, 2.137, 14.556], [-11.077, 1.915, 14.571], [-8.135, 5.714, 14.629], [-18.083, 3.811, 16.426], [-16.335, 0.995, 16.436], [-3.22, 1.103, 16.522], [-1.364, 3.798, 16.459], [-12.976, 1.043, 16.549], [-19.836, 0.993, 16.546], [-11.415, 3.826, 16.626], [-8.126, 3.886, 16.673], [-6.482, 0.992, 16.684], [-14.77, 3.816, 16.63], [-4.823, 3.798, 16.799], [-9.751, 1.019, 16.832], [-1.433, 5.715, 17.607], [-19.795, 2.881, 17.618], [-18.125, 5.7, 17.6], [-16.388, 2.89, 17.626], [-13.076, 2.882, 17.686], [-14.737, 5.71, 17.668], [-3.114, 2.896, 17.683], [-4.807, 5.707, 17.762], [-11.384, 5.724, 17.787], [-6.454, 2.894, 17.809], [-9.781, 2.912, 17.814], [-8.121, 5.664, 17.892], [-17.978, 2.004, 18.808], [-2.946, 4.843, 18.861], [-12.988, 4.832, 18.916], [-19.756, 4.628, 18.848], [-1.572, 2.029, 18.904], [-14.748, 1.811, 18.909], [-16.577, 4.851, 18.875], [-7.99, 1.988, 19.036], [-4.761, 1.803, 19.011], [-11.568, 2.017, 19.033], [-9.782, 4.63, 19.048], [-6.544, 4.817, 19.08], [-16.456, 0.986, 20.172], [-11.469, 3.815, 20.305], [-6.432, 0.988, 20.313], [-1.432, 3.818, 20.198], [-13.122, 1.0, 20.251], [-8.112, 3.824, 20.325], [-3.083, 1.0, 20.231], [-18.112, 3.82, 20.169], [-14.774, 0.207, 21.489], [-9.762, 3.017, 21.582], [-4.727, 0.194, 21.538], [-19.742, 3.027, 21.466], [-16.58, 2.793, 21.456], [-11.583, 5.63, 21.544], [-6.539, 2.801, 21.569], [-1.551, 5.623, 21.478], [-12.977, 2.822, 21.64], [-7.963, 5.644, 21.691], [-2.937, 2.818, 21.621], [-17.967, 5.628, 21.57], [-14.779, 1.947, 22.733], [-9.755, 4.799, 22.792], [-4.723, 1.959, 22.767], [-19.739, 4.773, 22.715], [-11.445, 1.944, 22.788], [-6.405, 4.785, 22.801], [-1.398, 1.931, 22.727], [-16.447, 4.76, 22.723], [-13.136, 4.759, 22.77], [-8.1, 1.923, 22.817], [-3.079, 4.75, 22.76], [-18.109, 1.919, 22.72], [-14.917, 3.89, 23.868], [-9.901, 1.078, 23.912], [-4.862, 3.908, 23.919], [-19.879, 1.054, 23.863], [-11.296, 3.92, 24.045], [-6.268, 1.094, 24.029], [-1.257, 3.905, 23.979], [-16.315, 1.064, 23.98], [-13.118, 0.86, 23.995], [-8.095, 3.693, 24.028], [-3.08, 0.857, 23.988], [-18.101, 3.661, 23.971], [-14.77, 5.687, 25.256], [-9.735, 2.907, 25.294], [-4.73, 5.718, 25.276], [-19.732, 2.856, 25.26], [-11.41, 5.747, 25.281], [-6.399, 2.918, 25.302], [-1.381, 5.697, 25.253], [-16.437, 2.862, 25.263]]}}, {"contact_face": "(001)", "contact_strains_percent": [5.4, 3.1], "area_angstrom2": 113.3, "formula": "C52Be70Nb72Te76", "electron_barrier_eV": 1.57, "hole_barrier_eV": 0.84, "interface_energy_J_per_m2": 1.3, "rough_electron_barriers_at_the_semiconductors_upper_and_lower_faces_from_the_field_in_its_middle_eV": [1.66, 1.47], "k_mesh": [6, 2, 1], "largest_force_eV_per_angstrom": 0.023, "relaxation_settled": true, "thickest_mixed_layer_angstrom": 0.0, "contact_atoms": 124, "contact_atoms_over_3.6_angstrom_from_the_semiconductors": 86, "structure_from_the_learned_potential": {"lattice_angstrom": [[0.0, 5.66, 0.0], [-20.012, 0.0, 0.0], [8.012, -1.534, 45.263]], "species": ["Nb", "Nb", "Nb", "Nb", "Nb", "Nb", "Nb", "Nb", "Nb", "Nb", "Nb", "Nb", "C", "C", "C", "C", "C", "C", "C", "C", "C", "C", "C", "C", "Nb", "Nb", "Nb", "Nb", "Nb", "Nb", "Nb", "Nb", "Nb", "Nb", "Nb", "Nb", "Te", "Te", "Te", "Be", "Be", "Te", "Te", "Te", "Te", "Te", "Te", "Te", "Be", "Be", "Be", "Te", "Be", "Be", "Te", "Te", "Be", "Be", "Te", "Be", "Te", "Be", "Te", "Be", "Be", "Be", "Be", "Be", "Be", "Te", "Te", "Te", "Te", "Te", "Te", "Te", "Te", "Te", "Te", "Be", "Be", "Be", "Be", "Be", "Te", "Te", "Te", "Te", "Te", "Be", "Be", "Be", "Be", "Be", "Te", "Te", "Te", "Te", "Te", "Be", "Be", "Be", "Be", "Be", "Te", "Te", "Te", "Te", "Te", "Be", "Be", "Be", "Be", "Be", "Te", "Te", "Te", "Te", "Te", "Be", "Be", "Be", "Be", "Be", "Te", "Te", "Te", "Te", "Te", "Be", "Be", "Be", "Be", "Be", "Te", "Te", "Te", "Te", "Te", "Be", "Be", "Be", "Be", "Be", "Te", "Te", "Te", "Te", "Te", "Be", "Be", "Be", "Be", "Be", "Be", "Be", "Be", "Te", "Te", "Be", "Te", "Te", "Be", "Te", "Be", "Be", "Be", "Be", "Te", "Te", "Te", "Be", "Te", "Te", "Te", "Te", "Te", "Te", "Te", "Be", "Be", "Be", "Nb", "Nb", "Nb", "Nb", "Nb", "Nb", "Nb", "Nb", "Nb", "Nb", "Nb", "Nb", "C", "C", "C", "C", "C", "C", "C", "C", "C", "C", "C", "C", "Nb", "Nb", "Nb", "Nb", "Nb", "Nb", "Nb", "Nb", "Nb", "Nb", "Nb", "Nb", "C", "C", "C", "C", "C", "C", "C", "C", "Nb", "Nb", "Nb", "Nb", "Nb", "Nb", "Nb", "Nb", "Nb", "Nb", "Nb", "Nb", "C", "C", "C", "C", "C", "C", "C", "C", "C", "C", "C", "C", "Nb", "Nb", "Nb", "Nb", "Nb", "Nb", "Nb", "Nb", "Nb", "Nb", "Nb", "Nb", "C", "C", "C", "C", "C", "C", "C", "C"], "cartesian_positions_angstrom": [[-4.906, 3.617, -19.065], [-6.376, 0.788, -19.067], [-11.404, 3.606, -19.057], [-9.951, 0.779, -19.062], [-13.176, 0.573, -19.053], [-3.121, 0.566, -19.031], [-14.968, 3.598, -19.024], [-1.301, 3.583, -19.016], [-19.876, 0.757, -19.007], [-8.156, 3.454, -19.023], [-16.4, 0.769, -18.999], [-18.141, 3.392, -18.98], [-4.764, 1.662, -17.832], [-13.192, 4.462, -17.818], [-14.857, 1.659, -17.806], [-1.386, 1.626, -17.798], [-11.531, 1.646, -17.81], [-8.19, 1.668, -17.82], [-3.098, 4.465, -17.807], [-9.85, 4.507, -17.808], [-6.502, 4.502, -17.811], [-16.502, 4.447, -17.758], [-19.767, 4.445, -17.756], [-18.138, 1.647, -17.71], [-13.212, 2.588, -16.818], [-3.076, 2.585, -16.809], [-8.184, 5.513, -16.772], [-9.893, 2.574, -16.739], [-6.401, 2.539, -16.737], [-11.49, 5.422, -16.712], [-4.883, 5.388, -16.711], [-14.855, 5.443, -16.686], [-1.385, 5.428, -16.676], [-18.124, 5.429, -16.663], [-16.449, 2.576, -16.514], [-19.811, 2.571, -16.507], [-4.677, 3.492, -14.762], [-6.567, 0.704, -14.638], [-10.048, 0.813, -14.599], [-19.879, 5.47, -14.528], [-16.28, 5.494, -14.515], [-14.35, 1.549, -14.445], [-1.744, 1.504, -14.429], [-18.089, 1.595, -14.237], [-16.046, 4.316, -12.208], [-12.024, 4.221, -12.206], [0.008, 4.347, -12.175], [-8.006, 4.199, -12.047], [-18.031, 2.946, -11.981], [-14.019, 2.926, -11.964], [-2.017, 3.088, -11.733], [-3.948, 4.454, -11.784], [-10.037, 3.068, -11.578], [-5.963, 3.211, -11.417], [-14.031, 1.388, -10.1], [-17.997, 1.455, -10.074], [-12.057, 5.551, -10.119], [-16.026, 5.664, -10.102], [-10.042, 1.314, -10.003], [-19.975, 5.699, -10.069], [-1.934, 1.467, -9.979], [-8.011, 5.595, -10.036], [-6.001, 1.383, -9.928], [-3.94, 5.748, -9.802], [-14.017, 2.806, -8.038], [-10.032, 2.797, -8.01], [-17.997, 2.841, -8.011], [-1.956, 2.867, -7.963], [-6.025, 2.842, -7.96], [-16.007, 4.256, -8.063], [-19.978, 4.281, -8.044], [-12.028, 4.225, -8.034], [-8.029, 4.23, -7.993], [-3.983, 4.232, -7.927], [-14.008, 1.415, -6.004], [-10.006, 1.415, -6.004], [-6.004, 1.415, -6.004], [-2.001, 1.415, -6.004], [-18.011, 1.415, -6.004], [-12.007, 0.0, -6.004], [-8.005, 0.0, -6.004], [-4.002, 0.0, -6.004], [0.0, 0.0, -6.004], [-16.009, 0.0, -6.004], [-12.007, 4.245, -4.002], [-8.005, 4.245, -4.002], [-4.002, 4.245, -4.002], [-20.012, 4.245, -4.002], [-16.009, 4.245, -4.002], [-10.006, 2.83, -4.002], [-6.004, 2.83, -4.002], [-2.001, 2.83, -4.002], [-18.011, 2.83, -4.002], [-14.008, 2.83, -4.002], [-10.006, 1.415, -2.001], [-6.004, 1.415, -2.001], [-2.001, 1.415, -2.001], [-18.011, 1.415, -2.001], [-14.008, 1.415, -2.001], [-8.005, 0.0, -2.001], [-4.002, 0.0, -2.001], [0.0, 0.0, -2.001], [-16.009, 0.0, -2.001], [-12.007, 0.0, -2.001], [-8.005, 4.245, 0.0], [-4.002, 4.245, 0.0], [-20.012, 4.245, 0.0], [-16.009, 4.245, 0.0], [-12.007, 4.245, 0.0], [-6.004, 2.83, 0.0], [-2.001, 2.83, 0.0], [-18.011, 2.83, 0.0], [-14.008, 2.83, 0.0], [-10.006, 2.83, 0.0], [-6.004, 1.415, 2.001], [-2.001, 1.415, 2.001], [-18.011, 1.415, 2.001], [-14.008, 1.415, 2.001], [-10.006, 1.415, 2.001], [-4.002, 0.0, 2.001], [0.0, 0.0, 2.001], [-16.009, 0.0, 2.001], [-12.007, 0.0, 2.001], [-8.005, 0.0, 2.001], [-4.002, 4.245, 4.002], [-20.012, 4.245, 4.002], [-16.009, 4.245, 4.002], [-12.007, 4.245, 4.002], [-8.005, 4.245, 4.002], [-2.001, 2.83, 4.002], [-18.011, 2.83, 4.002], [-14.008, 2.83, 4.002], [-10.006, 2.83, 4.002], [-6.004, 2.83, 4.002], [-2.001, 1.415, 6.004], [-18.011, 1.415, 6.004], [-14.008, 1.415, 6.004], [-10.006, 1.415, 6.004], [-6.004, 1.415, 6.004], [0.0, 0.0, 6.004], [-16.009, 0.0, 6.004], [-12.007, 0.0, 6.004], [-8.005, 0.0, 6.004], [-4.002, 0.0, 6.004], [-16.008, 4.23, 8.002], [-12.019, 4.262, 8.002], [-7.996, 4.26, 8.007], [-0.005, 4.218, 8.016], [-3.997, 4.241, 8.029], [-10.008, 2.88, 7.955], [-14.022, 2.831, 7.991], [-18.009, 2.813, 7.998], [-5.987, 2.831, 8.004], [-2.011, 2.801, 8.026], [-12.016, 5.748, 9.947], [-8.019, 5.746, 9.955], [-20.006, 5.628, 10.023], [-10.018, 1.478, 9.951], [-17.985, 1.329, 9.96], [-16.001, 5.576, 10.046], [-14.03, 1.422, 10.003], [-5.996, 1.414, 10.022], [-4.001, 5.581, 10.098], [-2.006, 1.359, 10.039], [-10.036, 2.993, 11.808], [-17.931, 2.815, 11.819], [-14.026, 2.962, 11.863], [-6.023, 2.961, 11.879], [-8.059, 4.379, 11.978], [-12.011, 4.386, 11.97], [-19.967, 4.119, 11.996], [-2.06, 2.803, 11.994], [-16.016, 4.265, 12.114], [-4.021, 4.245, 12.16], [-18.15, 1.392, 14.028], [-10.104, 1.823, 14.038], [-2.012, 1.289, 14.092], [-13.776, 1.85, 14.142], [-6.424, 1.833, 14.155], [-19.123, 4.69, 14.229], [-8.332, 5.361, 14.228], [-11.856, 5.359, 14.224], [-11.833, 2.987, 16.143], [-8.41, 2.982, 16.151], [-0.116, 0.275, 16.26], [-16.893, 0.166, 16.248], [-18.543, 3.067, 16.272], [-1.736, 3.018, 16.277], [-3.421, 0.198, 16.274], [-13.435, 0.132, 16.297], [-10.12, 5.756, 16.309], [-6.805, 0.135, 16.32], [-15.129, 2.963, 16.381], [-5.133, 2.985, 16.4], [-10.128, 3.878, 17.321], [-11.788, 1.093, 17.328], [-8.467, 1.094, 17.34], [-3.434, 3.961, 17.354], [-16.834, 3.945, 17.352], [-15.176, 1.104, 17.367], [-13.494, 3.886, 17.367], [-18.489, 1.125, 17.388], [-1.796, 1.147, 17.396], [-6.775, 3.891, 17.39], [-5.098, 1.122, 17.401], [-0.136, 4.032, 17.404], [-10.133, 2.137, 18.55], [-11.9, 4.767, 18.576], [-16.934, 2.009, 18.591], [-8.369, 4.771, 18.585], [-13.342, 1.96, 18.584], [-6.922, 1.968, 18.602], [-3.345, 2.028, 18.614], [-15.157, 5.005, 18.609], [-1.893, 4.866, 18.616], [-0.129, 2.21, 18.634], [-18.379, 4.851, 18.628], [-5.116, 5.006, 18.637], [-6.801, 0.14, 19.898], [-1.782, 3.024, 19.913], [-16.791, 0.179, 19.904], [-11.787, 2.957, 19.876], [-13.476, 0.135, 19.886], [-8.49, 2.96, 19.884], [-3.479, 0.187, 19.912], [-18.487, 3.014, 19.911], [-11.934, 1.142, 21.168], [-6.94, 3.981, 21.174], [-1.931, 1.18, 21.184], [-16.932, 4.003, 21.182], [-8.343, 1.141, 21.173], [-3.339, 4.006, 21.181], [-18.338, 1.177, 21.182], [-13.333, 3.979, 21.172], [-10.139, 3.759, 21.248], [-5.145, 0.96, 21.274], [-0.131, 3.811, 21.283], [-15.129, 0.953, 21.268], [-10.139, 2.005, 22.411], [-5.15, 4.858, 22.418], [-0.13, 2.045, 22.426], [-15.123, 4.856, 22.42], [-8.481, 4.837, 22.414], [-3.483, 2.039, 22.416], [-18.473, 4.875, 22.421], [-13.466, 2.011, 22.418], [-11.796, 4.836, 22.413], [-6.811, 2.016, 22.42], [-1.799, 4.876, 22.422], [-16.79, 2.039, 22.416], [-10.138, 0.251, 23.573], [-5.15, 3.095, 23.561], [-0.134, 0.287, 23.576], [-15.127, 3.096, 23.569], [-8.353, 2.877, 23.656], [-3.353, 5.735, 23.653], [-18.342, 2.909, 23.657], [-13.324, 5.704, 23.663], [-11.924, 2.872, 23.658], [-6.953, 5.711, 23.662], [-1.938, 2.908, 23.658], [-16.926, 5.738, 23.656], [-6.829, 3.884, 24.942], [-1.802, 1.08, 24.928], [-16.78, 3.908, 24.93], [-11.767, 1.043, 24.954], [-13.446, 3.877, 24.951], [-8.502, 1.047, 24.952], [-3.508, 3.897, 24.925], [-18.49, 1.084, 24.929]]}, "structure_relaxed_in_r2scan": {"lattice_angstrom": [[0.0, 5.66, 0.0], [-20.012, 0.0, 0.0], [8.014, -1.499, 45.266]], "species": ["Nb", "Nb", "Nb", "Nb", "Nb", "Nb", "Nb", "Nb", "Nb", "Nb", "Nb", "Nb", "C", "C", "C", "C", "C", "C", "C", "C", "C", "C", "C", "C", "Nb", "Nb", "Nb", "Nb", "Nb", "Nb", "Nb", "Nb", "Nb", "Nb", "Nb", "Nb", "Te", "Te", "Te", "Be", "Be", "Te", "Te", "Te", "Te", "Te", "Te", "Te", "Be", "Be", "Be", "Te", "Be", "Be", "Te", "Te", "Be", "Be", "Te", "Be", "Te", "Be", "Te", "Be", "Be", "Be", "Be", "Be", "Be", "Te", "Te", "Te", "Te", "Te", "Te", "Te", "Te", "Te", "Te", "Be", "Be", "Be", "Be", "Be", "Te", "Te", "Te", "Te", "Te", "Be", "Be", "Be", "Be", "Be", "Te", "Te", "Te", "Te", "Te", "Be", "Be", "Be", "Be", "Be", "Te", "Te", "Te", "Te", "Te", "Be", "Be", "Be", "Be", "Be", "Te", "Te", "Te", "Te", "Te", "Be", "Be", "Be", "Be", "Be", "Te", "Te", "Te", "Te", "Te", "Be", "Be", "Be", "Be", "Be", "Te", "Te", "Te", "Te", "Te", "Be", "Be", "Be", "Be", "Be", "Te", "Te", "Te", "Te", "Te", "Be", "Be", "Be", "Be", "Be", "Be", "Be", "Be", "Te", "Te", "Be", "Te", "Te", "Be", "Te", "Be", "Be", "Be", "Be", "Te", "Te", "Te", "Be", "Te", "Te", "Te", "Te", "Te", "Te", "Te", "Be", "Be", "Be", "Nb", "Nb", "Nb", "Nb", "Nb", "Nb", "Nb", "Nb", "Nb", "Nb", "Nb", "Nb", "C", "C", "C", "C", "C", "C", "C", "C", "C", "C", "C", "C", "Nb", "Nb", "Nb", "Nb", "Nb", "Nb", "Nb", "Nb", "Nb", "Nb", "Nb", "Nb", "C", "C", "C", "C", "C", "C", "C", "C", "Nb", "Nb", "Nb", "Nb", "Nb", "Nb", "Nb", "Nb", "Nb", "Nb", "Nb", "Nb", "C", "C", "C", "C", "C", "C", "C", "C", "C", "C", "C", "C", "Nb", "Nb", "Nb", "Nb", "Nb", "Nb", "Nb", "Nb", "Nb", "Nb", "Nb", "Nb", "C", "C", "C", "C", "C", "C", "C", "C"], "cartesian_positions_angstrom": [[-4.925, 3.596, -19.063], [-6.377, 0.779, -19.074], [-11.383, 3.578, -19.078], [-9.941, 0.766, -19.076], [-13.151, 0.532, -19.058], [-3.135, 0.536, -19.027], [-14.958, 3.599, -18.992], [-1.312, 3.592, -18.983], [-19.883, 0.772, -18.998], [-8.151, 3.419, -19.05], [-16.384, 0.78, -18.993], [-18.141, 3.388, -18.96], [-4.821, 1.646, -17.825], [-13.204, 4.452, -17.798], [-14.845, 1.632, -17.784], [-1.392, 1.608, -17.768], [-11.485, 1.6, -17.794], [-8.212, 1.625, -17.842], [-3.089, 4.454, -17.792], [-9.855, 4.512, -17.852], [-6.477, 4.504, -17.836], [-16.487, 4.461, -17.714], [-19.771, 4.454, -17.715], [-18.136, 1.619, -17.731], [-13.157, 2.573, -16.828], [-3.136, 2.568, -16.801], [-8.182, 5.432, -16.794], [-9.842, 2.586, -16.712], [-6.49, 2.556, -16.73], [-11.485, 5.353, -16.692], [-4.878, 5.365, -16.696], [-14.846, 5.457, -16.608], [-1.394, 5.439, -16.612], [-18.116, 5.425, -16.611], [-16.492, 2.56, -16.473], [-19.767, 2.551, -16.47], [-4.774, 3.462, -14.737], [-6.595, 0.687, -14.646], [-10.076, 0.788, -14.609], [-19.905, 5.478, -14.458], [-16.24, 5.492, -14.432], [-14.39, 1.712, -14.448], [-1.739, 1.607, -14.426], [-18.084, 1.592, -14.218], [-16.051, 4.32, -12.177], [-12.035, 4.227, -12.168], [0.004, 4.337, -12.158], [-8.007, 4.218, -12.027], [-18.033, 2.936, -11.983], [-14.038, 2.9, -12.028], [-2.018, 3.033, -11.813], [-3.94, 4.437, -11.788], [-10.04, 3.078, -11.571], [-5.956, 3.197, -11.433], [-14.035, 1.396, -10.101], [-18.004, 1.451, -10.058], [-12.063, 5.564, -10.107], [-16.026, 5.668, -10.085], [-10.043, 1.322, -9.992], [-19.984, 5.692, -10.057], [-1.938, 1.467, -9.984], [-8.01, 5.609, -10.02], [-5.993, 1.378, -9.929], [-3.926, 5.736, -9.819], [-14.017, 2.806, -8.045], [-10.031, 2.805, -8.007], [-17.999, 2.842, -8.011], [-1.959, 2.864, -7.973], [-6.018, 2.842, -7.965], [-16.006, 4.255, -8.054], [-19.984, 4.277, -8.034], [-12.03, 4.232, -8.027], [-8.024, 4.233, -7.988], [-3.984, 4.237, -7.93], [-14.008, 1.415, -6.004], [-10.006, 1.415, -6.004], [-6.004, 1.415, -6.004], [-2.001, 1.415, -6.004], [-18.011, 1.415, -6.004], [-12.007, 0.0, -6.004], [-8.005, 0.0, -6.004], [-4.002, 0.0, -6.004], [0.0, 0.0, -6.004], [-16.009, 0.0, -6.004], [-12.007, 4.245, -4.002], [-8.005, 4.245, -4.002], [-4.002, 4.245, -4.002], [-20.012, 4.245, -4.002], [-16.009, 4.245, -4.002], [-10.006, 2.83, -4.002], [-6.004, 2.83, -4.002], [-2.001, 2.83, -4.002], [-18.011, 2.83, -4.002], [-14.008, 2.83, -4.002], [-10.006, 1.415, -2.001], [-6.004, 1.415, -2.001], [-2.001, 1.415, -2.001], [-18.011, 1.415, -2.001], [-14.008, 1.415, -2.001], [-8.005, 0.0, -2.001], [-4.002, 0.0, -2.001], [0.0, 0.0, -2.001], [-16.009, 0.0, -2.001], [-12.007, 0.0, -2.001], [-8.005, 4.245, 0.0], [-4.002, 4.245, 0.0], [-20.012, 4.245, 0.0], [-16.009, 4.245, 0.0], [-12.007, 4.245, 0.0], [-6.004, 2.83, 0.0], [-2.001, 2.83, 0.0], [-18.011, 2.83, 0.0], [-14.008, 2.83, 0.0], [-10.006, 2.83, 0.0], [-6.004, 1.415, 2.001], [-2.001, 1.415, 2.001], [-18.011, 1.415, 2.001], [-14.008, 1.415, 2.001], [-10.006, 1.415, 2.001], [-4.002, 0.0, 2.001], [0.0, 0.0, 2.001], [-16.009, 0.0, 2.001], [-12.007, 0.0, 2.001], [-8.005, 0.0, 2.001], [-4.002, 4.245, 4.002], [-20.012, 4.245, 4.002], [-16.009, 4.245, 4.002], [-12.007, 4.245, 4.002], [-8.005, 4.245, 4.002], [-2.001, 2.83, 4.002], [-18.011, 2.83, 4.002], [-14.008, 2.83, 4.002], [-10.006, 2.83, 4.002], [-6.004, 2.83, 4.002], [-2.001, 1.415, 6.004], [-18.011, 1.415, 6.004], [-14.008, 1.415, 6.004], [-10.006, 1.415, 6.004], [-6.004, 1.415, 6.004], [0.0, 0.0, 6.004], [-16.009, 0.0, 6.004], [-12.007, 0.0, 6.004], [-8.005, 0.0, 6.004], [-4.002, 0.0, 6.004], [-16.006, 4.233, 7.99], [-12.017, 4.262, 8.001], [-7.993, 4.261, 8.007], [-0.004, 4.227, 8.015], [-3.998, 4.244, 8.021], [-10.005, 2.878, 7.959], [-14.018, 2.83, 7.995], [-18.008, 2.82, 7.996], [-5.986, 2.828, 8.013], [-2.007, 2.808, 8.029], [-12.015, 5.749, 9.95], [-8.011, 5.745, 9.963], [-19.999, 5.635, 10.029], [-10.014, 1.466, 9.937], [-17.983, 1.342, 9.949], [-15.998, 5.586, 10.027], [-14.026, 1.428, 10.002], [-5.991, 1.419, 10.027], [-3.994, 5.586, 10.091], [-1.999, 1.374, 10.042], [-10.037, 2.97, 11.798], [-17.923, 2.826, 11.812], [-14.018, 2.966, 11.88], [-6.027, 2.957, 11.908], [-8.062, 4.358, 11.97], [-12.004, 4.369, 11.956], [-19.949, 4.141, 12.007], [-2.046, 2.829, 12.0], [-16.012, 4.281, 12.077], [-4.013, 4.254, 12.137], [-18.186, 1.433, 14.027], [-10.116, 1.886, 14.072], [-1.964, 1.242, 14.107], [-13.836, 1.945, 14.159], [-6.374, 1.908, 14.173], [-19.082, 4.757, 14.217], [-8.355, 4.994, 14.323], [-11.814, 5.002, 14.319], [-11.793, 2.971, 16.11], [-8.476, 2.968, 16.12], [-0.1, 0.307, 16.258], [-16.853, 0.227, 16.221], [-18.55, 3.125, 16.234], [-1.755, 3.051, 16.23], [-3.475, 0.245, 16.26], [-13.444, 0.16, 16.267], [-10.131, 5.798, 16.298], [-6.813, 0.163, 16.302], [-15.137, 3.004, 16.408], [-5.164, 3.031, 16.422], [-10.136, 3.929, 17.371], [-11.791, 1.09, 17.351], [-8.482, 1.096, 17.362], [-3.459, 3.99, 17.326], [-16.827, 3.982, 17.332], [-15.173, 1.144, 17.401], [-13.487, 3.915, 17.37], [-18.473, 1.161, 17.393], [-1.806, 1.2, 17.38], [-6.803, 3.924, 17.396], [-5.11, 1.164, 17.429], [-0.139, 4.063, 17.396], [-10.144, 2.167, 18.586], [-11.918, 4.768, 18.585], [-16.942, 2.034, 18.625], [-8.368, 4.775, 18.599], [-13.331, 1.958, 18.609], [-6.948, 1.972, 18.626], [-3.363, 2.047, 18.634], [-15.162, 5.054, 18.633], [-1.91, 4.868, 18.59], [-0.133, 2.26, 18.622], [-18.365, 4.867, 18.61], [-5.124, 5.049, 18.665], [-6.812, 0.166, 19.917], [-1.777, 3.05, 19.905], [-16.796, 0.213, 19.914], [-11.784, 2.984, 19.894], [-13.475, 0.158, 19.909], [-8.504, 2.985, 19.9], [-3.48, 0.214, 19.918], [-18.494, 3.04, 19.914], [-11.94, 1.17, 21.179], [-6.954, 4.002, 21.187], [-1.949, 1.203, 21.175], [-16.944, 4.037, 21.186], [-8.351, 1.168, 21.18], [-3.333, 4.035, 21.168], [-18.325, 1.211, 21.189], [-13.32, 4.0, 21.187], [-10.14, 3.776, 21.29], [-5.16, 0.982, 21.297], [-0.128, 3.823, 21.29], [-15.118, 0.968, 21.297], [-10.145, 2.034, 22.438], [-5.156, 4.884, 22.424], [-0.135, 2.068, 22.418], [-15.12, 4.881, 22.432], [-8.512, 4.862, 22.434], [-3.509, 2.059, 22.412], [-18.502, 4.903, 22.417], [-13.486, 2.036, 22.435], [-11.77, 4.862, 22.432], [-6.796, 2.035, 22.432], [-1.778, 4.901, 22.41], [-16.765, 2.059, 22.422], [-10.137, 0.29, 23.584], [-5.154, 3.136, 23.563], [-0.134, 0.312, 23.545], [-15.123, 3.129, 23.572], [-8.34, 2.896, 23.689], [-3.35, 5.748, 23.642], [-18.333, 2.925, 23.659], [-13.304, 5.728, 23.688], [-11.931, 2.891, 23.689], [-6.972, 5.735, 23.674], [-1.957, 2.921, 23.648], [-16.93, 5.748, 23.651], [-6.816, 3.911, 24.954], [-1.794, 1.107, 24.909], [-16.777, 3.928, 24.926], [-11.766, 1.079, 24.979], [-13.454, 3.909, 24.969], [-8.496, 1.079, 24.973], [-3.508, 3.911, 24.915], [-18.486, 1.108, 24.92]]}}, {"contact_face": "(010)", "contact_strains_percent": [3.5, 3.0], "area_angstrom2": 90.6, "formula": "C57Be56Nb68Te58", "electron_barrier_eV": 1.59, "hole_barrier_eV": 0.82, "interface_energy_J_per_m2": 1.69, "k_mesh": [6, 2, 1], "largest_force_eV_per_angstrom": 0.079, "relaxation_settled": true, "thickest_mixed_layer_angstrom": 0.3, "contact_atoms": 125, "contact_atoms_over_3.6_angstrom_from_the_semiconductors": 79, "structure_from_the_learned_potential": {"lattice_angstrom": [[0.0, 5.66, 0.0], [-16.009, 0.0, 0.0], [-1.669, 2.322, 50.237]], "species": ["Nb", "C", "Nb", "Nb", "C", "Nb", "Nb", "Nb", "C", "Nb", "Nb", "Nb", "C", "Nb", "Nb", "C", "C", "C", "C", "C", "Nb", "Nb", "Nb", "Nb", "Nb", "Nb", "C", "Nb", "C", "C", "C", "C", "C", "Be", "Be", "Be", "Be", "Nb", "Te", "Te", "Te", "Te", "Te", "Te", "Te", "Te", "Te", "Be", "Be", "Be", "Be", "Be", "Be", "Be", "Be", "Te", "Te", "Te", "Te", "Te", "Te", "Te", "Te", "Be", "Be", "Be", "Be", "Te", "Te", "Te", "Te", "Be", "Be", "Be", "Be", "Te", "Te", "Te", "Te", "Be", "Be", "Be", "Be", "Te", "Te", "Te", "Te", "Be", "Be", "Be", "Be", "Te", "Te", "Te", "Te", "Be", "Be", "Be", "Be", "Te", "Te", "Te", "Te", "Be", "Be", "Be", "Be", "Te", "Te", "Te", "Te", "Be", "Be", "Be", "Be", "Te", "Te", "Te", "Te", "Be", "Be", "Be", "Be", "Be", "Te", "Be", "Te", "Be", "Be", "Te", "Te", "Be", "Be", "Be", "Be", "Te", "Te", "Te", "Te", "Te", "Te", "Te", "Te", "Te", "Nb", "Be", "Be", "Be", "Be", "C", "C", "C", "C", "C", "Nb", "C", "Nb", "Nb", "Nb", "Nb", "Nb", "Nb", "C", "C", "C", "C", "C", "Nb", "Nb", "C", "Nb", "Nb", "Nb", "C", "Nb", "Nb", "Nb", "C", "Nb", "Nb", "C", "Nb", "C", "C", "C", "C", "C", "C", "Nb", "Nb", "Nb", "Nb", "Nb", "Nb", "Nb", "Nb", "Nb", "Nb", "Nb", "Nb", "C", "C", "C", "C", "C", "C", "Nb", "Nb", "Nb", "C", "C", "C", "Nb", "Nb", "Nb", "C", "C", "C", "C", "C", "C", "Nb", "Nb", "Nb", "Nb", "Nb", "Nb", "Nb", "Nb", "Nb", "Nb", "Nb", "Nb", "C", "C", "C", "C", "C", "C"], "cartesian_positions_angstrom": [[-13.557, 1.294, -19.47], [-1.636, 1.116, -19.47], [-0.394, 2.888, -19.466], [-2.871, 5.024, -19.436], [-12.304, 3.053, -19.464], [-11.072, 4.821, -19.422], [-8.218, 3.181, -19.39], [-5.73, 0.99, -19.376], [-6.956, 4.907, -19.384], [-13.609, 3.953, -17.879], [-8.307, 0.205, -17.829], [-2.851, 1.992, -17.839], [-14.999, 2.093, -17.926], [-0.334, 0.199, -17.839], [-11.066, 2.195, -17.807], [-12.338, 0.239, -17.9], [-1.638, 3.92, -17.893], [-9.68, 4.02, -17.844], [-4.302, 0.135, -17.824], [-6.971, 2.106, -17.808], [-5.763, 4.029, -17.626], [-13.694, 1.122, -16.511], [-0.267, 3.022, -16.475], [-3.039, 4.791, -16.449], [-8.381, 3.002, -16.397], [-10.988, 5.06, -16.404], [-14.996, 4.959, -16.388], [-5.562, 1.23, -16.373], [-7.108, 4.964, -16.337], [-4.209, 2.962, -16.312], [-12.328, 3.063, -16.297], [-9.694, 1.167, -16.255], [-1.591, 1.119, -16.253], [-3.04, 1.875, -15.389], [-0.417, 5.61, -15.406], [-8.363, 0.193, -15.318], [-10.962, 2.192, -15.329], [-13.766, 4.015, -15.026], [-7.105, 1.836, -14.04], [-4.034, 0.243, -14.009], [-9.76, 3.963, -13.992], [-12.568, 0.687, -13.936], [-0.338, 3.917, -13.68], [-10.0, 1.5, -10.179], [-14.006, 1.517, -10.152], [-1.993, 1.509, -10.164], [-5.988, 1.504, -10.134], [-12.002, 0.403, -9.521], [-0.001, 0.397, -9.525], [-7.998, 0.4, -9.522], [-3.986, 0.396, -9.514], [-10.001, 2.796, -8.076], [-14.007, 2.811, -8.059], [-1.997, 2.797, -8.069], [-5.999, 2.806, -8.056], [-11.999, 4.231, -8.004], [-8.003, 4.231, -8.003], [-16.008, 4.232, -8.001], [-3.995, 4.228, -7.997], [-14.008, 1.415, -6.004], [-10.006, 1.415, -6.004], [-6.004, 1.415, -6.004], [-2.001, 1.415, -6.004], [-12.007, 0.0, -6.004], [-8.005, 0.0, -6.004], [-4.002, 0.0, -6.004], [0.0, 0.0, -6.004], [-12.007, 4.245, -4.002], [-8.005, 4.245, -4.002], [-4.002, 4.245, -4.002], [0.0, 4.245, -4.002], [-10.006, 2.83, -4.002], [-6.004, 2.83, -4.002], [-2.001, 2.83, -4.002], [-14.008, 2.83, -4.002], [-10.006, 1.415, -2.001], [-6.004, 1.415, -2.001], [-2.001, 1.415, -2.001], [-14.008, 1.415, -2.001], [-8.005, 0.0, -2.001], [-4.002, 0.0, -2.001], [0.0, 0.0, -2.001], [-12.007, 0.0, -2.001], [-8.005, 4.245, 0.0], [-4.002, 4.245, 0.0], [0.0, 4.245, 0.0], [-12.007, 4.245, 0.0], [-6.004, 2.83, 0.0], [-2.001, 2.83, 0.0], [-14.008, 2.83, 0.0], [-10.006, 2.83, 0.0], [-6.004, 1.415, 2.001], [-2.001, 1.415, 2.001], [-14.008, 1.415, 2.001], [-10.006, 1.415, 2.001], [-4.002, 0.0, 2.001], [0.0, 0.0, 2.001], [-12.007, 0.0, 2.001], [-8.005, 0.0, 2.001], [-4.002, 4.245, 4.002], [0.0, 4.245, 4.002], [-12.007, 4.245, 4.002], [-8.005, 4.245, 4.002], [-2.001, 2.83, 4.002], [-14.008, 2.83, 4.002], [-10.006, 2.83, 4.002], [-6.004, 2.83, 4.002], [-2.001, 1.415, 6.004], [-14.008, 1.415, 6.004], [-10.006, 1.415, 6.004], [-6.004, 1.415, 6.004], [0.0, 0.0, 6.004], [-12.007, 0.0, 6.004], [-8.005, 0.0, 6.004], [-4.002, 0.0, 6.004], [-8.003, 4.252, 8.01], [-16.006, 4.251, 8.019], [-12.005, 4.255, 8.02], [-4.0, 4.253, 8.017], [-10.006, 2.832, 7.99], [-6.001, 2.832, 7.99], [-14.006, 2.831, 7.992], [-2.001, 2.832, 7.991], [-8.002, 5.652, 10.056], [-10.006, 1.408, 9.999], [-12.007, 5.646, 10.08], [-5.997, 1.406, 9.996], [-0.001, 5.648, 10.075], [-3.999, 5.644, 10.075], [-14.008, 1.407, 10.005], [-1.998, 1.41, 10.004], [-10.002, 3.233, 11.518], [-5.997, 3.228, 11.517], [-14.004, 3.234, 11.524], [-2.005, 3.231, 11.528], [-7.998, 4.348, 12.129], [-12.001, 4.341, 12.171], [-4.003, 4.343, 12.162], [-16.006, 4.343, 12.166], [-2.011, 0.592, 15.718], [-14.253, 3.039, 15.959], [-11.44, 0.64, 16.027], [-5.685, 2.58, 16.036], [-8.777, 4.158, 16.079], [-15.425, 0.673, 17.055], [-12.632, 4.518, 17.365], [-10.034, 2.507, 17.35], [-2.073, 2.286, 17.441], [-4.694, 4.206, 17.422], [-3.249, 3.449, 18.287], [-11.357, 3.496, 18.286], [-13.99, 5.393, 18.338], [-5.867, 5.291, 18.338], [-8.77, 1.634, 18.368], [-7.222, 3.562, 18.4], [-0.644, 1.626, 18.419], [-12.652, 1.734, 18.438], [-10.048, 5.332, 18.427], [-4.696, 1.46, 18.475], [-1.925, 5.359, 18.506], [-15.361, 3.45, 18.542], [-7.425, 0.696, 19.655], [-8.635, 4.434, 19.834], [-5.963, 2.464, 19.851], [-11.347, 0.69, 19.875], [-14.003, 2.568, 19.934], [-3.3, 0.592, 19.927], [-12.731, 4.522, 19.842], [-1.996, 2.527, 19.87], [-0.652, 4.42, 19.959], [-4.512, 4.319, 19.867], [-9.969, 2.532, 19.857], [-15.274, 0.621, 19.913], [-8.622, 1.576, 21.415], [-7.396, 3.317, 21.404], [-9.883, 5.51, 21.421], [-12.738, 1.486, 21.456], [-13.97, 5.38, 21.498], [-4.536, 1.692, 21.467], [-2.06, 5.216, 21.498], [-3.3, 3.443, 21.501], [-15.223, 3.621, 21.506], [-0.635, 4.416, 23.062], [-11.3, 0.652, 23.016], [-5.979, 2.518, 23.005], [-13.967, 2.539, 23.054], [-8.633, 4.415, 22.987], [-3.312, 0.632, 23.051], [-2.06, 2.515, 23.135], [-12.722, 4.424, 23.125], [-7.397, 0.639, 23.096], [-15.219, 0.663, 23.139], [-9.885, 2.544, 23.103], [-4.559, 4.41, 23.123], [-12.539, 1.594, 24.479], [-7.224, 3.472, 24.451], [-1.89, 5.36, 24.497], [-15.391, 3.472, 24.499], [-10.049, 5.36, 24.455], [-4.739, 1.575, 24.48], [-0.635, 1.584, 24.583], [-11.289, 3.474, 24.565], [-5.988, 5.354, 24.563], [-13.962, 5.365, 24.583], [-8.634, 1.583, 24.553], [-3.316, 3.465, 24.582], [-15.399, 0.503, 26.135], [-10.052, 2.387, 26.134], [-4.752, 4.268, 26.134], [-11.284, 0.64, 26.134], [-5.994, 2.527, 26.133], [-0.636, 4.414, 26.134], [-12.526, 4.559, 26.136], [-7.223, 0.778, 26.134], [-1.883, 2.665, 26.135], [-13.963, 5.364, 27.687], [-8.636, 1.582, 27.715], [-3.317, 3.464, 27.688], [-11.29, 3.471, 27.704], [-5.989, 5.351, 27.704], [-0.636, 1.581, 27.687], [-15.392, 3.471, 27.77], [-10.05, 5.359, 27.811], [-4.74, 1.574, 27.787], [-12.541, 1.594, 27.791], [-7.226, 3.471, 27.816], [-1.892, 5.36, 27.772], [-9.888, 2.539, 29.165], [-4.562, 4.406, 29.145], [-15.221, 0.659, 29.131], [-12.725, 4.42, 29.145], [-7.4, 0.634, 29.17], [-2.062, 2.511, 29.134], [-13.97, 2.537, 29.216], [-8.636, 4.413, 29.28], [-3.315, 0.63, 29.217], [-11.302, 0.648, 29.253], [-5.982, 2.513, 29.262], [-0.637, 4.412, 29.209]]}, "structure_relaxed_in_r2scan": {"lattice_angstrom": [[0.0, 5.66, 0.0], [-16.009, 0.0, 0.0], [-1.66, 2.323, 50.243]], "species": ["Nb", "C", "Nb", "Nb", "C", "Nb", "Nb", "Nb", "C", "Nb", "Nb", "Nb", "C", "Nb", "Nb", "C", "C", "C", "C", "C", "Nb", "Nb", "Nb", "Nb", "Nb", "Nb", "C", "Nb", "C", "C", "C", "C", "C", "Be", "Be", "Be", "Be", "Nb", "Te", "Te", "Te", "Te", "Te", "Te", "Te", "Te", "Te", "Be", "Be", "Be", "Be", "Be", "Be", "Be", "Be", "Te", "Te", "Te", "Te", "Te", "Te", "Te", "Te", "Be", "Be", "Be", "Be", "Te", "Te", "Te", "Te", "Be", "Be", "Be", "Be", "Te", "Te", "Te", "Te", "Be", "Be", "Be", "Be", "Te", "Te", "Te", "Te", "Be", "Be", "Be", "Be", "Te", "Te", "Te", "Te", "Be", "Be", "Be", "Be", "Te", "Te", "Te", "Te", "Be", "Be", "Be", "Be", "Te", "Te", "Te", "Te", "Be", "Be", "Be", "Be", "Te", "Te", "Te", "Te", "Be", "Be", "Be", "Be", "Be", "Te", "Be", "Te", "Be", "Be", "Te", "Te", "Be", "Be", "Be", "Be", "Te", "Te", "Te", "Te", "Te", "Te", "Te", "Te", "Te", "Nb", "Be", "Be", "Be", "Be", "C", "C", "C", "C", "C", "Nb", "C", "Nb", "Nb", "Nb", "Nb", "Nb", "Nb", "C", "C", "C", "C", "C", "Nb", "Nb", "C", "Nb", "Nb", "Nb", "C", "Nb", "Nb", "Nb", "C", "Nb", "Nb", "C", "Nb", "C", "C", "C", "C", "C", "C", "Nb", "Nb", "Nb", "Nb", "Nb", "Nb", "Nb", "Nb", "Nb", "Nb", "Nb", "Nb", "C", "C", "C", "C", "C", "C", "Nb", "Nb", "Nb", "C", "C", "C", "Nb", "Nb", "Nb", "C", "C", "C", "C", "C", "C", "Nb", "Nb", "Nb", "Nb", "Nb", "Nb", "Nb", "Nb", "Nb", "Nb", "Nb", "Nb", "C", "C", "C", "C", "C", "C"], "cartesian_positions_angstrom": [[-13.562, 1.306, -19.468], [-1.642, 1.126, -19.481], [-0.406, 2.88, -19.456], [-2.869, 5.034, -19.464], [-12.317, 3.051, -19.468], [-11.089, 4.805, -19.424], [-8.207, 3.188, -19.39], [-5.734, 0.991, -19.382], [-6.962, 4.914, -19.39], [-13.628, 3.939, -17.84], [-8.315, 0.21, -17.816], [-2.878, 2.007, -17.828], [-14.999, 2.079, -17.914], [-0.328, 0.196, -17.848], [-11.076, 2.19, -17.8], [-12.334, 0.24, -17.889], [-1.649, 3.932, -17.917], [-9.684, 4.016, -17.869], [-4.308, 0.144, -17.827], [-6.994, 2.117, -17.82], [-5.775, 4.044, -17.644], [-13.693, 1.101, -16.486], [-0.29, 3.038, -16.479], [-3.047, 4.792, -16.477], [-8.404, 2.981, -16.392], [-10.944, 5.065, -16.397], [-15.027, 4.96, -16.388], [-5.567, 1.277, -16.386], [-7.121, 4.952, -16.359], [-4.21, 2.975, -16.319], [-12.314, 3.058, -16.281], [-9.688, 1.164, -16.255], [-1.588, 1.138, -16.276], [-3.018, 1.886, -15.359], [-0.436, 5.647, -15.385], [-8.347, 0.173, -15.294], [-10.954, 2.142, -15.302], [-13.774, 4.032, -15.043], [-7.076, 1.826, -14.047], [-4.01, 0.206, -14.014], [-9.751, 3.98, -13.98], [-12.553, 0.681, -13.885], [-0.312, 3.912, -13.674], [-10.0, 1.496, -10.154], [-14.007, 1.505, -10.139], [-1.997, 1.501, -10.153], [-5.992, 1.502, -10.123], [-12.004, 0.38, -9.53], [-0.003, 0.373, -9.542], [-7.996, 0.38, -9.527], [-3.99, 0.373, -9.528], [-10.002, 2.803, -8.06], [-14.008, 2.81, -8.052], [-1.998, 2.799, -8.061], [-5.999, 2.808, -8.047], [-12.003, 4.224, -8.0], [-8.003, 4.224, -7.999], [-16.008, 4.225, -8.001], [-3.997, 4.222, -7.996], [-14.008, 1.415, -6.004], [-10.006, 1.415, -6.004], [-6.004, 1.415, -6.004], [-2.001, 1.415, -6.004], [-12.007, 0.0, -6.004], [-8.005, 0.0, -6.004], [-4.002, 0.0, -6.004], [0.0, 0.0, -6.004], [-12.007, 4.245, -4.002], [-8.005, 4.245, -4.002], [-4.002, 4.245, -4.002], [0.0, 4.245, -4.002], [-10.006, 2.83, -4.002], [-6.004, 2.83, -4.002], [-2.001, 2.83, -4.002], [-14.008, 2.83, -4.002], [-10.006, 1.415, -2.001], [-6.004, 1.415, -2.001], [-2.001, 1.415, -2.001], [-14.008, 1.415, -2.001], [-8.005, 0.0, -2.001], [-4.002, 0.0, -2.001], [0.0, 0.0, -2.001], [-12.007, 0.0, -2.001], [-8.005, 4.245, 0.0], [-4.002, 4.245, 0.0], [0.0, 4.245, 0.0], [-12.007, 4.245, 0.0], [-6.004, 2.83, 0.0], [-2.001, 2.83, 0.0], [-14.008, 2.83, 0.0], [-10.006, 2.83, 0.0], [-6.004, 1.415, 2.001], [-2.001, 1.415, 2.001], [-14.008, 1.415, 2.001], [-10.006, 1.415, 2.001], [-4.002, 0.0, 2.001], [0.0, 0.0, 2.001], [-12.007, 0.0, 2.001], [-8.005, 0.0, 2.001], [-4.002, 4.245, 4.002], [0.0, 4.245, 4.002], [-12.007, 4.245, 4.002], [-8.005, 4.245, 4.002], [-2.001, 2.83, 4.002], [-14.008, 2.83, 4.002], [-10.006, 2.83, 4.002], [-6.004, 2.83, 4.002], [-2.001, 1.415, 6.004], [-14.008, 1.415, 6.004], [-10.006, 1.415, 6.004], [-6.004, 1.415, 6.004], [0.0, 0.0, 6.004], [-12.007, 0.0, 6.004], [-8.005, 0.0, 6.004], [-4.002, 0.0, 6.004], [-8.003, 4.253, 8.009], [-16.01, 4.256, 8.02], [-12.008, 4.255, 8.018], [-3.999, 4.256, 8.017], [-10.006, 2.835, 7.987], [-5.999, 2.834, 7.989], [-14.009, 2.834, 7.99], [-2.001, 2.832, 7.992], [-7.998, 5.651, 10.046], [-10.003, 1.404, 9.992], [-12.003, 5.647, 10.066], [-5.997, 1.404, 9.993], [-0.001, 5.648, 10.069], [-3.999, 5.643, 10.07], [-14.006, 1.402, 9.998], [-2.0, 1.406, 10.004], [-9.995, 3.22, 11.519], [-5.994, 3.216, 11.526], [-14.006, 3.215, 11.53], [-2.004, 3.218, 11.542], [-7.996, 4.348, 12.119], [-12.0, 4.33, 12.15], [-4.003, 4.342, 12.158], [-16.005, 4.337, 12.154], [-1.984, 0.58, 15.714], [-14.234, 3.026, 15.907], [-11.415, 0.65, 16.012], [-5.678, 2.531, 16.043], [-8.735, 4.157, 16.08], [-15.435, 0.702, 17.072], [-12.618, 4.47, 17.33], [-10.008, 2.502, 17.326], [-2.097, 2.316, 17.418], [-4.68, 4.21, 17.389], [-3.251, 3.464, 18.307], [-11.351, 3.491, 18.285], [-13.977, 5.385, 18.311], [-5.87, 5.301, 18.349], [-8.783, 1.62, 18.391], [-7.229, 3.603, 18.42], [-0.678, 1.626, 18.42], [-12.604, 1.731, 18.428], [-10.065, 5.307, 18.423], [-4.708, 1.457, 18.506], [-1.948, 5.365, 18.513], [-15.356, 3.426, 18.518], [-7.437, 0.711, 19.675], [-8.655, 4.443, 19.852], [-5.968, 2.469, 19.858], [-11.346, 0.684, 19.899], [-13.995, 2.566, 19.919], [-3.311, 0.597, 19.947], [-12.738, 4.516, 19.828], [-1.989, 2.522, 19.88], [-0.649, 4.405, 19.946], [-4.538, 4.332, 19.857], [-9.977, 2.537, 19.847], [-15.289, 0.605, 19.87], [-8.623, 1.579, 21.42], [-7.396, 3.316, 21.412], [-9.869, 5.515, 21.418], [-12.751, 1.471, 21.454], [-13.978, 5.377, 21.499], [-4.531, 1.699, 21.494], [-2.067, 5.205, 21.487], [-3.303, 3.451, 21.511], [-15.223, 3.632, 21.498], [-0.633, 4.423, 23.039], [-11.31, 0.649, 23.012], [-5.985, 2.512, 23.0], [-13.971, 2.54, 23.038], [-8.637, 4.419, 23.006], [-3.315, 0.636, 23.044], [-2.065, 2.521, 23.141], [-12.72, 4.433, 23.138], [-7.388, 0.64, 23.107], [-15.227, 0.652, 23.143], [-9.888, 2.542, 23.115], [-4.571, 4.408, 23.126], [-12.553, 1.606, 24.484], [-7.22, 3.474, 24.459], [-1.885, 5.364, 24.491], [-15.395, 3.464, 24.495], [-10.059, 5.362, 24.462], [-4.736, 1.571, 24.49], [-0.64, 1.588, 24.581], [-11.289, 3.473, 24.563], [-5.992, 5.356, 24.568], [-13.967, 5.367, 24.593], [-8.637, 1.586, 24.569], [-3.322, 3.464, 24.589], [-15.397, 0.495, 26.137], [-10.057, 2.379, 26.136], [-4.756, 4.276, 26.137], [-11.291, 0.644, 26.136], [-5.996, 2.535, 26.136], [-0.639, 4.416, 26.136], [-12.529, 4.558, 26.136], [-7.223, 0.792, 26.136], [-1.884, 2.679, 26.136], [-13.967, 5.365, 27.68], [-8.637, 1.586, 27.703], [-3.322, 3.463, 27.684], [-11.289, 3.472, 27.71], [-5.992, 5.356, 27.704], [-0.64, 1.587, 27.692], [-15.394, 3.463, 27.778], [-10.059, 5.361, 27.81], [-4.737, 1.57, 27.783], [-12.553, 1.604, 27.789], [-7.22, 3.473, 27.814], [-1.885, 5.364, 27.782], [-9.888, 2.541, 29.158], [-4.571, 4.406, 29.147], [-15.227, 0.65, 29.13], [-12.719, 4.431, 29.134], [-7.388, 0.638, 29.165], [-2.065, 2.52, 29.132], [-13.97, 2.538, 29.236], [-8.637, 4.417, 29.268], [-3.314, 0.634, 29.229], [-11.309, 0.647, 29.261], [-5.985, 2.511, 29.273], [-0.633, 4.422, 29.235]]}}], "notes_on_the_results": {"notes": ["in cells 2 and 3 the two interfaces together are rich in the semiconductor's anions, as the search could choose among a face's endings and add atoms; a real contact with fewer to draw on could have another barrier", "the search could add or remove atoms at the chemical potentials given, as if from a reservoir, and the interface energy includes what that gained; had the two crystals been their only source, with pure elements left over, the same cells would give 1.91 J/m², or less if those elements reacted in turn"]}, "run_times": ["structure search with the learned potential PET-MAD, 8 runs (209 to 270 atoms): 579 to 1,526 s each on 16 vCPUs (AMD EPYC, Intel Xeon).", "r²SCAN relaxation in our DFT code, 4 runs (239 to 270 atoms): 174 to 676 s each on 60 vCPUs (AMD EPYC, Intel Xeon).", "r²SCAN single point in our DFT code (246 atoms): 465 s on 60 vCPUs (Intel Xeon).", "r²SCAN single point in our DFT code, 3 runs (239 to 270 atoms): 432 to 533 s each on 60 vCPUs (Intel Xeon)."]}